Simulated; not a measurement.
{"material": "Ga in Ti at 750 K", "family": "solutes at the grain boundaries of liners, plugs and other chip metals", "design": {"metal": "Ti", "solute": "Ga", "kelvin": 750}, "subject": "A solute's segregation to high-angle grain boundaries of a metal", "method": "The DFT code: r²SCAN with PAW at 420 eV and Gaussian smearing of 0.2 eV, extrapolated to none, with spin where the host is Co, and a starting spin on solutes that may keep one. One solute lies in a crystal of 96 to 128 atoms, or at one of three high-angle boundaries in a periodic bicrystal of 80 to 112. The learned potential PET-OMat (or PET-MAD, for Ti, and for O and F in Co, Mo and W) picks up to four sites at each, and DFT relaxes them. The boundaries' widths, the harmonic vibrations and the thermal expansion come from such a potential. White and Coghlan's isotherm combines the sites. Each energy is corrected, from DFT's stress, for the strain that the cell would release if the grain could swell or the boundary widen. The boundary's stiffness is the potential's.", "check_against_measurements": {"summary": "No usable free energy of one solute was found measured in any of these metals, so the checks are on others. On fourteen pairs in Cu, Ni, Al, Pt and Nb, the change between two solutes was 0.28 eV off, against 0.46 for predicting no change, and on ten in Fe it was 0.55 against 0.35, mostly since P and S were 1.1 and 0.7 eV too strong, with nearly every large change in the right direction. The measured values were about 0.6 of ours, so the error grows with the strength. Four pairs in hcp metals were checked, which is too few for a verdict. Ca and Y in Mg (−0.37 and −0.25 eV) were near the −0.32 and −0.27 that we derived from single boundaries' profiles (Mouhib 2024, whose own value from the peak is about −0.16, and Robson 2016). Co and Cr in Zr were too strong by 1.2 and 0.5 eV, against tracer diffusion's −0.07 and 0 (Corvalán Moya 2007), and the cause is unchecked. In an as-grown Ru film, which needn't be at equilibrium, one impurity that segregates in our calculation wasn't enriched at the boundaries (Wang and co-workers). Nothing checks the deepest site or the added volume, and the clean boundaries' energies, which the reports print, failed a check against hot metals, by threefold in W and Mo.", "properties": {"free energy of segregation to the boundaries": {"bar": "unchecked", "least_change_taken_as_resolved": "0.7 eV"}}, "failed": {"a clean boundary's energy": "an error in a change of 0.60 in the logarithm, against a bar of 0.30 and 0.50 for predicting no change"}}, "limits": "Three ordered boundaries stand for a polycrystal's. The sites fill independently, so solutes neither attract nor repel one another, beyond their own images 5 to 10 Å away. Whether the solute would dissolve or precipitate isn't tested. A site is set aside if the boundary rebuilds around it and stays so without the solute. In the small cell one grain can slide about 1 Å towards a solute. Such sites are kept, and their number is rough. A solute with no preference comes out near −0.05 eV, since the sites that are counted can make several monolayers. The boundaries in Ti, hcp Co and Au include twins or other boundaries of low energy, since some that are more general rebuild in the potential. r²SCAN in the DFT code gives hcp Co a fault of −75 mJ/m², against a measured 27 (Korner 1983), and magnetises Pd, which is held nonmagnetic here. The causes are unchecked. A solute with spin starts from one state in each cell, and no lower one is sought. In test cells of non-magnetic metals, of which only Cu's had a grain boundary, other starts lowered none by more than 0.13 eV, except Co in Au (0.7 eV). At the twist boundaries of Ti and hcp Co, the k-mesh lacks some of the cell's symmetry along its long axis, which the DFT code may warn of. The effect wasn't measured.", "values": [{"property": "volume that one dissolved atom adds", "value": -3.823, "unit": "Å³"}, {"property": "free energy of segregation to the boundaries", "value": -0.239, "unit": "eV"}, {"property": "segregation energy at the deepest site that was calculated", "value": -0.183, "unit": "eV"}], "free_energy_of_segregation_eV_by_kelvin": {"400": -0.186, "500": -0.2, "600": -0.215, "700": -0.231, "800": -0.248, "900": -0.265}, "report": "Ti is hcp here, with a = 2.935 Å, c = 4.637 Å and a bulk modulus of 118 GPa.\nIn the grain, Ga (in place of one Ti, 12 neighbours at 2.83–2.90 Å and the next at 4.16) changes the volume by -3.82 Å³, or -22% of one Ti atom's. The learned potential PET-MAD relaxed that cell, and r²SCAN relaxed it further.\nThe energy to move one Ga from the grain to each site, without vibrations, so that a negative one attracts it. The learned potential PET-MAD picked and first relaxed these sites, and r²SCAN in the DFT code relaxed them further wherever its forces asked for that. A site's number names a place in that clean boundary, and is the same for every solute in this metal. Its count can take in other sites that are nearly alike.\n  Σ13(31-40) tilt, clean 0.84 J/m² at 0 K:\n    -0.18 eV, counted as 2.0 sites/nm² (in place of one Ti, 0.1 Å from site 10, 12 neighbours at 2.70–3.15 Å and the next at 4.06)\n    -0.06 eV, counted as 2.0 sites/nm² (in place of one Ti, 0.1 Å from site 9, 12 neighbours at 2.69–3.18 Å and the next at 4.01)\n    +0.01 eV, counted as 2.0 sites/nm² (in place of one Ti, 0.0 Å from site 17, 12 neighbours at 2.70–3.03 Å and the next at 4.12)\n  (10-11) twin, clean 0.12 J/m² at 0 K:\n    -0.13 eV, counted as 6.4 sites/nm² (in place of one Ti, 0.1 Å from site 2, with like sites only 2.94 Å apart, 11 neighbours at 2.65–2.94 Å and the next at 4.03)\n    -0.09 eV, counted as 12.9 sites/nm² (in place of one Ti, 0.0 Å from site 6, with like sites only 2.94 Å apart, 12 neighbours at 2.79–2.92 Å and the next at 4.13)\n    -0.06 eV, counted as 25.8 sites/nm² (in place of one Ti, 0.0 Å from site 8, with like sites only 2.86 Å apart, 12 neighbours at 2.81–2.90 Å and the next at 4.16)\n  Σ7(0001) twist, clean 0.39 J/m² at 0 K:\n    -0.16 eV, counted as 34.5 sites/nm² (in place of one Ti, 0.1 Å from site 3, with like sites only 2.95 Å apart, 12 neighbours at 2.75–2.99 Å and the next at 4.04)\n    -0.08 eV, counted as 15.3 sites/nm² (in place of one Ti, 0.0 Å from site 6, with like sites only 2.92 Å apart, 12 neighbours at 2.76–2.97 Å and the next at 4.14)\n    -0.03 eV, counted as 7.7 sites/nm² (in place of one Ti, 0.0 Å from site 7, with like sites only 2.86 Å apart, 12 neighbours at 2.83–2.92 Å and the next at 4.14)\nTo the three boundaries together, at 750 K and a quarter of a monolayer, the free energy of segregation is -0.24 eV. It would be -0.19 without the vibrations and thermal expansion, which are the learned potential's, on the structures that it relaxed.", "cells": [{"cell": "clean grain", "k_mesh": [5, 5, 4], "energy_eV": -240419.26746947475, "stress_GPa": [[-0.0823, -0.0, 0.0], [-0.0, -0.0823, 0.0], [0.0, 0.0, -0.0944]], "total_site_moment_bohr_magnetons": 0.0, "start_made_by": "the ideal lattice", "start_angstrom": {"symbols": ["Ti", "Ti", "Ti", "Ti", "Ti", "Ti", "Ti", "Ti", "Ti", "Ti", "Ti", "Ti", "Ti", "Ti", "Ti", "Ti", "Ti", "Ti", "Ti", "Ti", "Ti", "Ti", "Ti", "Ti", "Ti", "Ti", "Ti", "Ti", "Ti", "Ti", "Ti", "Ti", "Ti", "Ti", "Ti", "Ti", "Ti", "Ti", "Ti", "Ti", "Ti", "Ti", "Ti", "Ti", "Ti", "Ti", "Ti", "Ti", "Ti", "Ti", "Ti", "Ti", "Ti", "Ti", "Ti", "Ti", "Ti", "Ti", "Ti", "Ti", "Ti", "Ti", "Ti", "Ti", "Ti", "Ti", "Ti", "Ti", "Ti", "Ti", "Ti", "Ti", "Ti", "Ti", "Ti", "Ti", "Ti", "Ti", "Ti", "Ti", "Ti", "Ti", "Ti", "Ti", "Ti", "Ti", "Ti", "Ti", "Ti", "Ti", "Ti", "Ti", "Ti", "Ti", "Ti", "Ti"], "cell": [[11.7404, 0.0, 0.0], [-5.8702, 10.167485, 0.0], [0.0, 0.0, 13.9107]], "positions": [[0.0, 0.0, 0.0], [0.0, 1.694581, 2.31845], [0.0, 0.0, 4.6369], [0.0, 1.694581, 6.95535], [0.0, 0.0, 9.2738], [0.0, 1.694581, 11.59225], [-1.46755, 2.541871, 0.0], [-1.46755, 4.236452, 2.31845], [-1.46755, 2.541871, 4.6369], [-1.46755, 4.236452, 6.95535], [-1.46755, 2.541871, 9.2738], [-1.46755, 4.236452, 11.59225], [-2.9351, 5.083742, 0.0], [-2.9351, 6.778323, 2.31845], [-2.9351, 5.083742, 4.6369], [-2.9351, 6.778323, 6.95535], [-2.9351, 5.083742, 9.2738], [-2.9351, 6.778323, 11.59225], [-4.40265, 7.625613, 0.0], [-4.40265, 9.320194, 2.31845], [-4.40265, 7.625613, 4.6369], [-4.40265, 9.320194, 6.95535], [-4.40265, 7.625613, 9.2738], [-4.40265, 9.320194, 11.59225], [2.9351, 0.0, 0.0], [2.9351, 1.694581, 2.31845], [2.9351, 0.0, 4.6369], [2.9351, 1.694581, 6.95535], [2.9351, 0.0, 9.2738], [2.9351, 1.694581, 11.59225], [1.46755, 2.541871, 0.0], [1.46755, 4.236452, 2.31845], [1.46755, 2.541871, 4.6369], [1.46755, 4.236452, 6.95535], [1.46755, 2.541871, 9.2738], [1.46755, 4.236452, 11.59225], [0.0, 5.083742, 0.0], [0.0, 6.778323, 2.31845], [0.0, 5.083742, 4.6369], [0.0, 6.778323, 6.95535], [0.0, 5.083742, 9.2738], [0.0, 6.778323, 11.59225], [-1.46755, 7.625613, 0.0], [-1.46755, 9.320194, 2.31845], [-1.46755, 7.625613, 4.6369], [-1.46755, 9.320194, 6.95535], [-1.46755, 7.625613, 9.2738], [-1.46755, 9.320194, 11.59225], [5.8702, 0.0, 0.0], [5.8702, 1.694581, 2.31845], [5.8702, 0.0, 4.6369], [5.8702, 1.694581, 6.95535], [5.8702, 0.0, 9.2738], [5.8702, 1.694581, 11.59225], [4.40265, 2.541871, 0.0], [4.40265, 4.236452, 2.31845], [4.40265, 2.541871, 4.6369], [4.40265, 4.236452, 6.95535], [4.40265, 2.541871, 9.2738], [4.40265, 4.236452, 11.59225], [2.9351, 5.083742, 0.0], [2.9351, 6.778323, 2.31845], [2.9351, 5.083742, 4.6369], [2.9351, 6.778323, 6.95535], [2.9351, 5.083742, 9.2738], [2.9351, 6.778323, 11.59225], [1.46755, 7.625613, 0.0], [1.46755, 9.320194, 2.31845], [1.46755, 7.625613, 4.6369], [1.46755, 9.320194, 6.95535], [1.46755, 7.625613, 9.2738], [1.46755, 9.320194, 11.59225], [8.8053, 0.0, 0.0], [8.8053, 1.694581, 2.31845], [8.8053, 0.0, 4.6369], [8.8053, 1.694581, 6.95535], [8.8053, 0.0, 9.2738], [8.8053, 1.694581, 11.59225], [7.33775, 2.541871, 0.0], [7.33775, 4.236452, 2.31845], [7.33775, 2.541871, 4.6369], [7.33775, 4.236452, 6.95535], [7.33775, 2.541871, 9.2738], [7.33775, 4.236452, 11.59225], [5.8702, 5.083742, 0.0], [5.8702, 6.778323, 2.31845], [5.8702, 5.083742, 4.6369], [5.8702, 6.778323, 6.95535], [5.8702, 5.083742, 9.2738], [5.8702, 6.778323, 11.59225], [4.40265, 7.625613, 0.0], [4.40265, 9.320194, 2.31845], [4.40265, 7.625613, 4.6369], [4.40265, 9.320194, 6.95535], [4.40265, 7.625613, 9.2738], [4.40265, 9.320194, 11.59225]]}, "relaxed_by_dft_angstrom": {"symbols": ["Ti", "Ti", "Ti", "Ti", "Ti", "Ti", "Ti", "Ti", "Ti", "Ti", "Ti", "Ti", "Ti", "Ti", "Ti", "Ti", "Ti", "Ti", "Ti", "Ti", "Ti", "Ti", "Ti", "Ti", "Ti", "Ti", "Ti", "Ti", "Ti", "Ti", "Ti", "Ti", "Ti", "Ti", "Ti", "Ti", "Ti", "Ti", "Ti", "Ti", "Ti", "Ti", "Ti", "Ti", "Ti", "Ti", "Ti", "Ti", "Ti", "Ti", "Ti", "Ti", "Ti", "Ti", "Ti", "Ti", "Ti", "Ti", "Ti", "Ti", "Ti", "Ti", "Ti", "Ti", "Ti", "Ti", "Ti", "Ti", "Ti", "Ti", "Ti", "Ti", "Ti", "Ti", "Ti", "Ti", "Ti", "Ti", "Ti", "Ti", "Ti", "Ti", "Ti", "Ti", "Ti", "Ti", "Ti", "Ti", "Ti", "Ti", "Ti", "Ti", "Ti", "Ti", "Ti", "Ti"], "cell": [[11.7404, 0.0, 0.0], [-5.8702, 10.167485, 0.0], [0.0, 0.0, 13.9107]], "positions": [[-0.0, -0.0, -0.0], [0.0, 1.694581, 2.31845], [-0.0, -0.0, 4.6369], [0.0, 1.694581, 6.95535], [-0.0, -0.0, 9.2738], [0.0, 1.694581, 11.59225], [-1.46755, 2.541871, -0.0], [-1.46755, 4.236452, 2.31845], [-1.46755, 2.541871, 4.6369], [-1.46755, 4.236452, 6.95535], [-1.46755, 2.541871, 9.2738], [-1.46755, 4.236452, 11.59225], [-2.9351, 5.083742, -0.0], [-2.9351, 6.778323, 2.31845], [-2.9351, 5.083742, 4.6369], [-2.9351, 6.778323, 6.95535], [-2.9351, 5.083742, 9.2738], [-2.9351, 6.778323, 11.59225], [-4.40265, 7.625613, -0.0], [-4.40265, 9.320194, 2.31845], [-4.40265, 7.625613, 4.6369], [-4.40265, 9.320194, 6.95535], [-4.40265, 7.625613, 9.2738], [-4.40265, 9.320194, 11.59225], [2.9351, -0.0, -0.0], [2.9351, 1.694581, 2.31845], [2.9351, -0.0, 4.6369], [2.9351, 1.694581, 6.95535], [2.9351, -0.0, 9.2738], [2.9351, 1.694581, 11.59225], [1.46755, 2.541871, -0.0], [1.46755, 4.236452, 2.31845], [1.46755, 2.541871, 4.6369], [1.46755, 4.236452, 6.95535], [1.46755, 2.541871, 9.2738], [1.46755, 4.236452, 11.59225], [-0.0, 5.083742, -0.0], [-0.0, 6.778323, 2.31845], [-0.0, 5.083742, 4.6369], [-0.0, 6.778323, 6.95535], [-0.0, 5.083742, 9.2738], [-0.0, 6.778323, 11.59225], [-1.46755, 7.625613, -0.0], [-1.46755, 9.320194, 2.31845], [-1.46755, 7.625613, 4.6369], [-1.46755, 9.320194, 6.95535], [-1.46755, 7.625613, 9.2738], [-1.46755, 9.320194, 11.59225], [5.8702, -0.0, -0.0], [5.8702, 1.694581, 2.31845], [5.8702, -0.0, 4.6369], [5.8702, 1.694581, 6.95535], [5.8702, -0.0, 9.2738], [5.8702, 1.694581, 11.59225], [4.40265, 2.541871, -0.0], [4.40265, 4.236452, 2.31845], [4.40265, 2.541871, 4.6369], [4.40265, 4.236452, 6.95535], [4.40265, 2.541871, 9.2738], [4.40265, 4.236452, 11.59225], [2.9351, 5.083742, -0.0], [2.9351, 6.778323, 2.31845], [2.9351, 5.083742, 4.6369], [2.9351, 6.778323, 6.95535], [2.9351, 5.083742, 9.2738], [2.9351, 6.778323, 11.59225], [1.46755, 7.625613, -0.0], [1.46755, 9.320194, 2.31845], [1.46755, 7.625613, 4.6369], [1.46755, 9.320194, 6.95535], [1.46755, 7.625613, 9.2738], [1.46755, 9.320194, 11.59225], [8.8053, -0.0, -0.0], [8.8053, 1.694581, 2.31845], [8.8053, -0.0, 4.6369], [8.8053, 1.694581, 6.95535], [8.8053, -0.0, 9.2738], [8.8053, 1.694581, 11.59225], [7.33775, 2.541871, -0.0], [7.33775, 4.236452, 2.31845], [7.33775, 2.541871, 4.6369], [7.33775, 4.236452, 6.95535], [7.33775, 2.541871, 9.2738], [7.33775, 4.236452, 11.59225], [5.8702, 5.083742, -0.0], [5.8702, 6.778323, 2.31845], [5.8702, 5.083742, 4.6369], [5.8702, 6.778323, 6.95535], [5.8702, 5.083742, 9.2738], [5.8702, 6.778323, 11.59225], [4.40265, 7.625613, -0.0], [4.40265, 9.320194, 2.31845], [4.40265, 7.625613, 4.6369], [4.40265, 9.320194, 6.95535], [4.40265, 7.625613, 9.2738], [4.40265, 9.320194, 11.59225]]}}, {"cell": "grain with one Ga", "site": "in place of one Ti, 12 neighbours at 2.83–2.90 Å and the next at 4.16", "energy_from_the_grain_eV": 0.0, "k_mesh": [5, 5, 4], "energy_eV": -241706.3029444109, "stress_GPa": [[0.2284, -0.0, -0.0], [-0.0, 0.2284, -0.0], [-0.0, -0.0, 0.0957]], "total_site_moment_bohr_magnetons": 0.0, "start_made_by": "relaxation in the learned potential PET-MAD", "start_angstrom": {"symbols": ["Ga", "Ti", "Ti", "Ti", "Ti", "Ti", "Ti", "Ti", "Ti", "Ti", "Ti", "Ti", "Ti", "Ti", "Ti", "Ti", "Ti", "Ti", "Ti", "Ti", "Ti", "Ti", "Ti", "Ti", "Ti", "Ti", "Ti", "Ti", "Ti", "Ti", "Ti", "Ti", "Ti", "Ti", "Ti", "Ti", "Ti", "Ti", "Ti", "Ti", "Ti", "Ti", "Ti", "Ti", "Ti", "Ti", "Ti", "Ti", "Ti", "Ti", "Ti", "Ti", "Ti", "Ti", "Ti", "Ti", "Ti", "Ti", "Ti", "Ti", "Ti", "Ti", "Ti", "Ti", "Ti", "Ti", "Ti", "Ti", "Ti", "Ti", "Ti", "Ti", "Ti", "Ti", "Ti", "Ti", "Ti", "Ti", "Ti", "Ti", "Ti", "Ti", "Ti", "Ti", "Ti", "Ti", "Ti", "Ti", "Ti", "Ti", "Ti", "Ti", "Ti", "Ti", "Ti", "Ti"], "cell": [[11.7404, 0.0, 0.0], [-5.8702, 10.167485, 0.0], [0.0, 0.0, 13.9107]], "positions": [[0.000944, 0.003896, 0.004883], [0.000944, 1.671513, 2.304193], [0.000944, 0.003896, 4.605425], [0.000944, 1.695923, 6.960233], [0.000944, 0.003896, 9.315041], [0.000944, 1.671513, 11.616273], [-1.488031, 2.497305, 0.004883], [-1.460712, 4.226627, 2.315207], [-1.4597, 2.545248, 4.638578], [-1.465974, 4.241179, 6.960233], [-1.4597, 2.545248, 9.281888], [-1.460712, 4.226627, 11.605259], [-2.926707, 5.091939, 0.004883], [-2.943091, 6.794184, 2.315207], [-2.935035, 5.087131, 4.635438], [-2.93312, 6.782352, 6.960233], [-2.935035, 5.087131, 9.285028], [-2.943091, 6.794184, 11.605259], [-4.454388, 7.635186, 0.004883], [-4.425057, 9.337573, 2.304193], [-4.398703, 7.63575, 4.638578], [-4.403918, 9.325368, 6.960233], [-4.398703, 7.63575, 9.281888], [-4.425057, 9.337573, 11.616273], [2.904787, 0.046682, 0.004883], [2.953734, 1.70869, 2.340745], [2.932141, -0.001825, 4.638578], [2.934328, 1.697486, 6.960233], [2.932141, -0.001825, 9.281888], [2.953734, 1.70869, 11.579721], [1.48992, 2.497305, 0.004883], [1.4626, 4.226627, 2.315207], [1.461588, 2.545248, 4.638578], [1.467862, 4.241179, 6.960233], [1.461588, 2.545248, 9.281888], [1.4626, 4.226627, 11.605259], [0.000944, 5.05368, 0.004883], [0.000944, 6.782219, 2.301897], [0.000944, 5.089766, 4.634775], [0.000944, 6.782219, 6.960233], [0.000944, 5.089766, 9.285691], [0.000944, 6.782219, 11.618569], [-1.496015, 7.646489, 0.004883], [-1.481435, 9.325847, 2.315207], [-1.464764, 7.628446, 4.634775], [-1.466203, 9.323128, 6.960233], [-1.464764, 7.628446, 9.285691], [-1.481435, 9.325847, 11.605259], [5.871144, -0.004705, 0.004883], [5.871144, 1.698129, 2.317738], [5.871144, 0.004912, 4.635438], [5.871144, 1.695409, 6.960233], [5.871144, 0.004912, 9.285028], [5.871144, 1.698129, 11.602729], [4.389222, 2.537469, 0.004883], [4.403293, 4.240522, 2.317738], [4.407628, 2.548096, 4.647642], [4.400937, 4.241882, 6.960233], [4.407628, 2.548096, 9.272824], [4.403293, 4.240522, 11.602729], [2.928595, 5.091939, 0.004883], [2.94498, 6.794184, 2.315207], [2.936924, 5.087131, 4.635438], [2.935009, 6.782352, 6.960233], [2.936924, 5.087131, 9.285028], [2.94498, 6.794184, 11.605259], [1.497903, 7.646489, 0.004883], [1.483324, 9.325847, 2.315207], [1.466652, 7.628446, 4.634775], [1.468091, 9.323128, 6.960233], [1.466652, 7.628446, 9.285691], [1.483324, 9.325847, 11.605259], [8.837501, 0.046682, 0.004883], [8.788554, 1.70869, 2.340745], [8.810147, -0.001825, 4.638578], [8.80796, 1.697486, 6.960233], [8.810147, -0.001825, 9.281888], [8.788554, 1.70869, 11.579721], [7.353066, 2.537469, 0.004883], [7.338996, 4.240522, 2.317738], [7.33466, 2.548096, 4.647642], [7.341351, 4.241882, 6.960233], [7.33466, 2.548096, 9.272824], [7.338996, 4.240522, 11.602729], [5.871144, 5.104234, 0.004883], [5.871144, 6.761793, 2.340745], [5.871144, 5.082981, 4.647642], [5.871144, 6.784201, 6.960233], [5.871144, 5.082981, 9.272824], [5.871144, 6.761793, 11.579721], [4.456277, 7.635186, 0.004883], [4.426946, 9.337573, 2.304193], [4.400591, 7.63575, 4.638578], [4.405806, 9.325368, 6.960233], [4.400591, 7.63575, 9.281888], [4.426946, 9.337573, 11.616273]]}, "relaxed_by_dft_angstrom": {"symbols": ["Ga", "Ti", "Ti", "Ti", "Ti", "Ti", "Ti", "Ti", "Ti", "Ti", "Ti", "Ti", "Ti", "Ti", "Ti", "Ti", "Ti", "Ti", "Ti", "Ti", "Ti", "Ti", "Ti", "Ti", "Ti", "Ti", "Ti", "Ti", "Ti", "Ti", "Ti", "Ti", "Ti", "Ti", "Ti", "Ti", "Ti", "Ti", "Ti", "Ti", "Ti", "Ti", "Ti", "Ti", "Ti", "Ti", "Ti", "Ti", "Ti", "Ti", "Ti", "Ti", "Ti", "Ti", "Ti", "Ti", "Ti", "Ti", "Ti", "Ti", "Ti", "Ti", "Ti", "Ti", "Ti", "Ti", "Ti", "Ti", "Ti", "Ti", "Ti", "Ti", "Ti", "Ti", "Ti", "Ti", "Ti", "Ti", "Ti", "Ti", "Ti", "Ti", "Ti", "Ti", "Ti", "Ti", "Ti", "Ti", "Ti", "Ti", "Ti", "Ti", "Ti", "Ti", "Ti", "Ti"], "cell": [[11.7404, 0.0, 0.0], [-5.8702, 10.167485, 0.0], [0.0, 0.0, 13.9107]], "positions": [[0.000944, 0.003896, 0.004883], [0.000944, 1.662777, 2.303555], [0.000944, 0.003896, 4.609519], [0.000944, 1.697896, 6.960233], [0.000944, 0.003896, 9.310947], [0.000944, 1.662777, 11.616911], [-1.47517, 2.499359, 0.004883], [-1.462467, 4.23057, 2.316897], [-1.456552, 2.544091, 4.636009], [-1.468744, 4.241668, 6.960233], [-1.456552, 2.544091, 9.284457], [-1.462467, 4.23057, 11.603569], [-2.937655, 5.085618, 0.004883], [-2.940554, 6.790693, 2.316897], [-2.935296, 5.08698, 4.634793], [-2.934082, 6.779708, 6.960233], [-2.935296, 5.08698, 9.285673], [-2.940554, 6.790693, 11.603569], [-4.446179, 7.645297, 0.004883], [-4.432623, 9.341941, 2.303555], [-4.398131, 7.639055, 4.636009], [-4.402209, 9.324381, 6.960233], [-4.398131, 7.639055, 9.284457], [-4.432623, 9.341941, 11.616911], [2.900135, 0.034517, 0.004883], [2.971866, 1.719158, 2.351964], [2.929566, -0.003973, 4.636009], [2.927189, 1.693364, 6.960233], [2.929566, -0.003973, 9.284457], [2.971866, 1.719158, 11.568502], [1.477058, 2.499359, 0.004883], [1.464355, 4.23057, 2.316897], [1.45844, 2.544091, 4.636009], [1.470632, 4.241668, 6.960233], [1.45844, 2.544091, 9.284457], [1.464355, 4.23057, 11.603569], [0.000944, 5.071859, 0.004883], [0.000944, 6.782219, 2.305221], [0.000944, 5.092861, 4.638108], [0.000944, 6.782219, 6.960233], [0.000944, 5.092861, 9.282358], [0.000944, 6.782219, 11.615245], [-1.480271, 7.637399, 0.004883], [-1.477143, 9.325395, 2.316897], [-1.462083, 7.626898, 4.638108], [-1.464394, 9.325282, 6.960233], [-1.462083, 7.626898, 9.282358], [-1.477143, 9.325395, 11.603569], [5.871144, 0.007937, 0.004883], [5.871144, 1.708209, 2.327384], [5.871144, 0.005212, 4.634793], [5.871144, 1.692552, 6.960233], [5.871144, 0.005212, 9.285673], [5.871144, 1.708209, 11.593082], [4.410668, 2.549851, 0.004883], [4.412023, 4.235482, 2.327384], [4.405929, 2.547116, 4.654395], [4.398463, 4.243311, 6.960233], [4.405929, 2.547116, 9.266071], [4.412023, 4.235482, 11.593082], [2.939544, 5.085618, 0.004883], [2.942443, 6.790693, 2.316897], [2.937184, 5.08698, 4.634793], [2.93597, 6.779708, 6.960233], [2.937184, 5.08698, 9.285673], [2.942443, 6.790693, 11.603569], [1.482159, 7.637399, 0.004883], [1.479032, 9.325395, 2.316897], [1.463971, 7.626898, 4.638108], [1.466282, 9.325282, 6.960233], [1.463971, 7.626898, 9.282358], [1.479032, 9.325395, 11.603569], [8.842153, 0.034517, 0.004883], [8.770423, 1.719158, 2.351964], [8.812723, -0.003973, 4.636009], [8.8151, 1.693364, 6.960233], [8.812723, -0.003973, 9.284457], [8.770423, 1.719158, 11.568502], [7.331621, 2.549851, 0.004883], [7.330266, 4.235482, 2.327384], [7.336359, 2.547116, 4.654395], [7.343825, 4.243311, 6.960233], [7.336359, 2.547116, 9.266071], [7.330266, 4.235482, 11.593082], [5.871144, 5.079471, 0.004883], [5.871144, 6.740856, 2.351964], [5.871144, 5.084942, 4.654395], [5.871144, 6.792445, 6.960233], [5.871144, 5.084942, 9.266071], [5.871144, 6.740856, 11.568502], [4.448067, 7.645297, 0.004883], [4.434511, 9.341941, 2.303555], [4.400019, 7.639055, 4.636009], [4.404097, 9.324381, 6.960233], [4.400019, 7.639055, 9.284457], [4.434511, 9.341941, 11.616911]]}}, {"cell": "clean Σ13(31-40) tilt boundary", "k_mesh": [4, 3, 2], "energy_eV": -280478.9120762817, "stress_GPa": [[-3.136, -0.0759, -0.1435], [-0.0759, -0.3206, -0.0244], [-0.1435, -0.0244, -0.8672]], "total_site_moment_bohr_magnetons": 0.0, "start_made_by": "relaxation in the learned potential PET-MAD", "start_angstrom": {"symbols": ["Ti", "Ti", "Ti", "Ti", "Ti", "Ti", "Ti", "Ti", "Ti", "Ti", "Ti", "Ti", "Ti", "Ti", "Ti", "Ti", "Ti", "Ti", "Ti", "Ti", "Ti", "Ti", "Ti", "Ti", "Ti", "Ti", "Ti", "Ti", "Ti", "Ti", "Ti", "Ti", "Ti", "Ti", "Ti", "Ti", "Ti", "Ti", "Ti", "Ti", "Ti", "Ti", "Ti", "Ti", "Ti", "Ti", "Ti", "Ti", "Ti", "Ti", "Ti", "Ti", "Ti", "Ti", "Ti", "Ti", "Ti", "Ti", "Ti", "Ti", "Ti", "Ti", "Ti", "Ti", "Ti", "Ti", "Ti", "Ti", "Ti", "Ti", "Ti", "Ti", "Ti", "Ti", "Ti", "Ti", "Ti", "Ti", "Ti", "Ti", "Ti", "Ti", "Ti", "Ti", "Ti", "Ti", "Ti", "Ti", "Ti", "Ti", "Ti", "Ti", "Ti", "Ti", "Ti", "Ti", "Ti", "Ti", "Ti", "Ti", "Ti", "Ti", "Ti", "Ti", "Ti", "Ti", "Ti", "Ti", "Ti", "Ti", "Ti", "Ti"], "cell": [[9.2738, 0.0, 0.0], [0.0, 10.582654, 0.0], [2.086605, -4.938572, 19.524311]], "positions": [[8.28454, 0.054344, 15.128377], [10.50137, 6.194177, 14.885966], [7.538523, 2.852863, 15.818952], [10.363365, -1.494287, 15.483573], [8.005874, 5.680644, 16.382661], [10.213457, 1.228113, 16.4364], [7.984972, -2.030272, 17.153544], [10.044853, 4.093215, 16.814181], [7.900077, 0.761094, 18.014877], [10.309619, -3.689929, 17.655989], [7.80404, 3.67524, 18.53224], [10.24223, -0.876169, 18.376243], [7.956606, -4.107916, 19.294708], [10.191912, 2.090138, 19.084585], [1.199149, 3.616692, 0.462917], [3.434455, 9.814746, 0.252795], [1.148831, 6.582999, 1.17126], [3.587021, 2.03159, 1.015263], [1.081442, 9.396759, 1.891513], [3.490984, 4.945736, 1.532626], [1.346208, 1.613615, 2.733321], [3.40609, 7.737102, 2.393959], [1.177604, 4.478717, 3.111103], [3.385187, 0.026186, 3.164842], [1.027696, 7.201117, 4.06393], [3.852539, 2.853967, 3.72855], [0.889691, -0.487348, 4.661536], [3.106521, 5.652486, 4.419126], [9.22433, 2.667513, 14.161333], [3.19349, -2.632634, 14.402546], [8.777668, 5.357126, 13.477312], [1.925109, 0.89383, 13.749151], [9.54044, -2.452385, 12.815077], [2.073404, 3.833525, 13.125368], [9.078475, 0.382243, 12.218897], [2.203842, 6.518549, 12.106542], [9.113709, 3.333952, 11.418415], [2.378839, -1.214925, 11.834881], [9.151986, 6.068601, 10.530876], [2.144233, 1.670867, 11.042547], [9.231581, -1.655996, 10.125378], [2.240914, 4.457767, 10.149531], [9.150147, 1.249063, 9.397972], [2.15948, 7.362826, 9.422124], [9.246828, 4.035963, 8.504955], [2.239075, -0.361771, 9.016626], [9.012222, 6.921755, 7.712621], [2.277352, 2.372878, 8.129088], [9.187219, -0.811719, 7.44096], [2.312587, 5.324586, 7.328606], [9.317657, 1.873305, 6.422135], [1.850622, 8.159215, 6.732426], [9.465952, 4.813, 5.798351], [2.613393, 0.349703, 6.07019], [8.197571, 8.339464, 5.144956], [2.166732, 3.039317, 5.38617], [3.64764, 0.054344, 15.128377], [5.86447, 6.194177, 14.885966], [2.901623, 2.852863, 15.818952], [5.726465, -1.494287, 15.483573], [3.368974, 5.680644, 16.382661], [5.576557, 1.228113, 16.4364], [3.348072, -2.030272, 17.153544], [5.407953, 4.093215, 16.814181], [3.263177, 0.761094, 18.014877], [5.672719, -3.689929, 17.655989], [3.16714, 3.67524, 18.53224], [5.60533, -0.876169, 18.376243], [3.319706, -4.107916, 19.294708], [5.555012, 2.090138, 19.084585], [5.836049, 3.616692, 0.462917], [8.071355, 9.814746, 0.252795], [5.785731, 6.582999, 1.17126], [8.223921, 2.03159, 1.015263], [5.718342, 9.396759, 1.891513], [8.127884, 4.945736, 1.532626], [5.983108, 1.613615, 2.733321], [8.04299, 7.737102, 2.393959], [5.814504, 4.478717, 3.111103], [8.022087, 0.026186, 3.164842], [5.664596, 7.201117, 4.06393], [8.489439, 2.853967, 3.72855], [5.526591, -0.487348, 4.661536], [7.743421, 5.652486, 4.419126], [4.58743, 2.667513, 14.161333], [7.83039, -2.632634, 14.402546], [4.140768, 5.357126, 13.477312], [6.562009, 0.89383, 13.749151], [4.90354, -2.452385, 12.815077], [6.710304, 3.833525, 13.125368], [4.441575, 0.382243, 12.218897], [6.840742, 6.518549, 12.106542], [4.476809, 3.333952, 11.418415], [7.015739, -1.214925, 11.834881], [4.515086, 6.068601, 10.530876], [6.781133, 1.670867, 11.042547], [4.594681, -1.655996, 10.125378], [6.877814, 4.457767, 10.149531], [4.513247, 1.249063, 9.397972], [6.79638, 7.362826, 9.422124], [4.609928, 4.035963, 8.504955], [6.875975, -0.361771, 9.016626], [4.375322, 6.921755, 7.712621], [6.914252, 2.372878, 8.129088], [4.550319, -0.811719, 7.44096], [6.949487, 5.324586, 7.328606], [4.680757, 1.873305, 6.422135], [6.487522, 8.159215, 6.732426], [4.829052, 4.813, 5.798351], [7.250293, 0.349703, 6.07019], [3.560671, 8.339464, 5.144956], [6.803632, 3.039317, 5.38617]]}, "relaxed_by_dft_angstrom": {"symbols": ["Ti", "Ti", "Ti", "Ti", "Ti", "Ti", "Ti", "Ti", "Ti", "Ti", "Ti", "Ti", "Ti", "Ti", "Ti", "Ti", "Ti", "Ti", "Ti", "Ti", "Ti", "Ti", "Ti", "Ti", "Ti", "Ti", "Ti", "Ti", "Ti", "Ti", "Ti", "Ti", "Ti", "Ti", "Ti", "Ti", "Ti", "Ti", "Ti", "Ti", "Ti", "Ti", "Ti", "Ti", "Ti", "Ti", "Ti", "Ti", "Ti", "Ti", "Ti", "Ti", "Ti", "Ti", "Ti", "Ti", "Ti", "Ti", "Ti", "Ti", "Ti", "Ti", "Ti", "Ti", "Ti", "Ti", "Ti", "Ti", "Ti", "Ti", "Ti", "Ti", "Ti", "Ti", "Ti", "Ti", "Ti", "Ti", "Ti", "Ti", "Ti", "Ti", "Ti", "Ti", "Ti", "Ti", "Ti", "Ti", "Ti", "Ti", "Ti", "Ti", "Ti", "Ti", "Ti", "Ti", "Ti", "Ti", "Ti", "Ti", "Ti", "Ti", "Ti", "Ti", "Ti", "Ti", "Ti", "Ti", "Ti", "Ti", "Ti", "Ti"], "cell": [[9.2738, 0.0, 0.0], [0.0, 10.582654, 0.0], [2.086605, -4.938572, 19.524311]], "positions": [[8.266245, -0.003844, 15.125327], [10.488684, 6.119645, 14.911225], [7.601742, 2.863128, 15.837667], [10.343627, -1.551484, 15.533203], [7.991599, 5.681297, 16.443662], [10.244124, 1.194685, 16.413109], [7.950306, -2.040427, 17.19225], [10.093816, 4.073308, 16.882448], [7.910004, 0.767075, 17.980974], [10.285554, -3.683872, 17.661337], [7.833141, 3.657098, 18.557568], [10.222191, -0.878294, 18.394464], [7.947344, -4.088056, 19.29952], [10.214422, 2.043683, 19.083473], [1.176639, 3.663147, 0.464029], [3.443718, 9.794886, 0.247982], [1.16887, 6.585124, 1.153038], [3.55792, 2.049732, 0.989935], [1.105507, 9.390702, 1.886165], [3.481057, 4.939755, 1.566528], [1.297245, 1.633522, 2.665054], [3.440755, 7.747257, 2.355253], [1.146937, 4.512145, 3.134393], [3.399462, 0.025533, 3.103841], [1.047434, 7.258314, 4.0143], [3.789319, 2.843702, 3.709835], [0.902377, -0.412815, 4.636277], [3.124816, 5.710673, 4.422176], [9.23041, 2.62554, 14.116963], [3.206888, -2.692462, 14.452464], [8.82481, 5.311663, 13.444288], [1.936064, 0.812288, 13.72427], [9.512648, -2.419723, 12.813399], [2.11737, 3.764682, 13.100728], [9.10428, 0.410212, 12.159538], [2.169004, 6.491472, 12.125931], [9.143169, 3.333716, 11.389454], [2.366476, -1.235673, 11.780823], [9.128286, 6.096689, 10.534258], [2.159727, 1.670412, 11.020416], [9.245279, -1.649528, 10.119512], [2.241889, 4.450624, 10.15898], [9.149172, 1.256206, 9.388523], [2.145783, 7.356358, 9.427991], [9.231334, 4.036418, 8.527087], [2.262776, -0.389859, 9.013244], [9.024585, 6.942502, 7.76668], [2.247892, 2.373114, 8.158049], [9.222057, -0.784643, 7.421572], [2.286781, 5.296618, 7.387965], [9.273691, 1.942148, 6.446775], [1.878413, 8.126553, 6.734103], [9.454997, 4.894541, 5.823233], [2.566251, 0.395167, 6.103214], [8.184173, 8.399292, 5.095038], [2.160651, 3.08129, 5.43054], [3.629345, -0.003844, 15.125327], [5.851784, 6.119645, 14.911225], [2.964842, 2.863128, 15.837667], [5.706727, -1.551484, 15.533203], [3.354699, 5.681297, 16.443662], [5.607224, 1.194685, 16.413109], [3.313406, -2.040427, 17.19225], [5.456916, 4.073308, 16.882448], [3.273104, 0.767075, 17.980974], [5.648654, -3.683872, 17.661337], [3.196241, 3.657098, 18.557568], [5.585291, -0.878294, 18.394464], [3.310444, -4.088056, 19.29952], [5.577522, 2.043683, 19.083473], [5.813539, 3.663147, 0.464029], [8.080618, 9.794886, 0.247982], [5.80577, 6.585124, 1.153038], [8.19482, 2.049732, 0.989935], [5.742407, 9.390702, 1.886165], [8.117957, 4.939755, 1.566528], [5.934145, 1.633522, 2.665054], [8.077655, 7.747257, 2.355253], [5.783837, 4.512145, 3.134393], [8.036362, 0.025533, 3.103841], [5.684334, 7.258314, 4.0143], [8.426219, 2.843702, 3.709835], [5.539277, -0.412815, 4.636277], [7.761716, 5.710673, 4.422176], [4.59351, 2.62554, 14.116963], [7.843788, -2.692462, 14.452464], [4.18791, 5.311663, 13.444288], [6.572964, 0.812288, 13.72427], [4.875748, -2.419723, 12.813399], [6.75427, 3.764682, 13.100728], [4.46738, 0.410212, 12.159538], [6.805904, 6.491472, 12.125931], [4.506269, 3.333716, 11.389454], [7.003376, -1.235673, 11.780823], [4.491386, 6.096689, 10.534258], [6.796627, 1.670412, 11.020416], [4.608379, -1.649528, 10.119512], [6.878789, 4.450624, 10.15898], [4.512272, 1.256206, 9.388523], [6.782683, 7.356358, 9.427991], [4.594434, 4.036418, 8.527087], [6.899676, -0.389859, 9.013244], [4.387685, 6.942502, 7.76668], [6.884792, 2.373114, 8.158049], [4.585157, -0.784643, 7.421572], [6.923681, 5.296618, 7.387965], [4.636791, 1.942148, 6.446775], [6.515313, 8.126553, 6.734103], [4.818097, 4.894541, 5.823233], [7.203151, 0.395167, 6.103214], [3.547273, 8.399292, 5.095038], [6.797551, 3.08129, 5.43054]]}}, {"cell": "Σ13(31-40) tilt boundary with one Ga", "site": "in place of one Ti, 0.1 Å from site 10, 12 neighbours at 2.70–3.15 Å and the next at 4.06", "energy_from_the_grain_eV": -0.183, "k_mesh": [4, 3, 2], "energy_eV": -281766.12200418295, "stress_GPa": [[-3.029, -0.1545, -0.1997], [-0.1545, -0.2929, -0.1679], [-0.1997, -0.1679, -0.3453]], "total_site_moment_bohr_magnetons": 0.0, "start_made_by": "relaxation in the learned potential PET-MAD", "start_angstrom": {"symbols": ["Ti", "Ti", "Ti", "Ti", "Ti", "Ti", "Ti", "Ti", "Ti", "Ti", "Ti", "Ti", "Ti", "Ti", "Ti", "Ti", "Ti", "Ti", "Ti", "Ti", "Ti", "Ti", "Ga", "Ti", "Ti", "Ti", "Ti", "Ti", "Ti", "Ti", "Ti", "Ti", "Ti", "Ti", "Ti", "Ti", "Ti", "Ti", "Ti", "Ti", "Ti", "Ti", "Ti", "Ti", "Ti", "Ti", "Ti", "Ti", "Ti", "Ti", "Ti", "Ti", "Ti", "Ti", "Ti", "Ti", "Ti", "Ti", "Ti", "Ti", "Ti", "Ti", "Ti", "Ti", "Ti", "Ti", "Ti", "Ti", "Ti", "Ti", "Ti", "Ti", "Ti", "Ti", "Ti", "Ti", "Ti", "Ti", "Ti", "Ti", "Ti", "Ti", "Ti", "Ti", "Ti", "Ti", "Ti", "Ti", "Ti", "Ti", "Ti", "Ti", "Ti", "Ti", "Ti", "Ti", "Ti", "Ti", "Ti", "Ti", "Ti", "Ti", "Ti", "Ti", "Ti", "Ti", "Ti", "Ti", "Ti", "Ti", "Ti", "Ti"], "cell": [[9.2738, 0.0, 0.0], [0.0, 10.582654, 0.0], [2.086605, -4.938572, 19.524311]], "positions": [[8.279524, -0.011651, 15.125194], [10.490622, 6.097107, 14.909287], [7.593204, 2.849442, 15.833155], [10.340982, -1.563974, 15.561184], [7.986132, 5.668962, 16.453097], [10.255505, 1.172561, 16.439091], [7.941511, -2.043386, 17.227267], [10.089215, 4.047168, 16.893025], [7.907066, 0.758365, 17.982409], [10.287172, -3.691295, 17.649482], [7.830912, 3.616656, 18.57343], [10.221659, -0.891976, 18.44253], [7.939855, -4.109232, 19.265313], [10.222507, 1.997074, 19.119333], [1.16337, 3.630793, 0.545267], [3.437722, 9.784295, 0.230722], [1.177454, 6.576848, 1.227913], [3.566699, 2.021791, 0.973013], [1.108286, 9.388443, 1.896427], [3.456823, 4.93746, 1.646748], [1.289172, 1.706242, 2.654122], [3.476772, 7.803337, 2.361469], [1.139165, 4.538087, 3.174631], [3.387137, 0.067813, 3.089821], [1.077263, 7.238424, 3.98569], [3.796965, 2.848484, 3.690338], [0.912034, -0.392189, 4.619693], [3.184076, 5.789079, 4.416611], [9.230618, 2.615423, 14.12235], [3.209084, -2.708931, 14.480741], [8.821726, 5.306679, 13.44701], [1.930907, 0.794868, 13.73902], [9.513174, -2.417712, 12.823841], [2.116846, 3.749587, 13.100932], [9.104968, 0.414603, 12.157017], [2.172299, 6.486091, 12.127838], [9.14551, 3.34035, 11.385007], [2.369669, -1.24231, 11.782313], [9.131341, 6.106728, 10.529565], [2.162036, 1.669511, 11.024736], [9.249649, -1.638522, 10.121178], [2.244899, 4.454588, 10.154095], [9.156502, 1.270549, 9.383553], [2.148008, 7.365633, 9.416089], [9.235787, 4.050459, 8.513936], [2.269418, -0.382617, 9.008183], [9.035522, 6.947849, 7.746043], [2.25537, 2.393521, 8.141854], [9.23081, -0.768678, 7.417876], [2.284907, 5.312552, 7.369218], [9.290254, 1.960369, 6.429418], [1.876898, 8.144474, 6.708815], [9.450465, 4.877474, 5.801317], [2.561265, 0.445357, 6.088126], [8.225021, 8.413365, 5.094059], [2.168562, 3.15122, 5.414823], [3.633288, -0.00949, 15.136042], [5.846433, 6.106903, 14.909963], [2.965103, 2.845745, 15.844258], [5.706493, -1.549266, 15.562852], [3.346516, 5.6631, 16.467854], [5.586536, 1.189553, 16.445124], [3.307655, -2.035408, 17.23539], [5.459544, 4.063762, 16.896225], [3.269223, 0.741454, 18.040439], [5.634559, -3.679804, 17.648792], [3.199082, 3.613134, 18.577052], [5.571325, -0.877597, 18.448311], [3.306375, -4.090123, 19.328885], [5.57096, 2.010399, 19.118811], [5.806931, 3.686086, 0.500587], [8.082884, 9.764987, 0.214553], [5.807409, 6.565712, 1.174222], [8.154878, 1.983781, 0.97194], [5.747614, 9.432234, 1.86672], [8.13433, 4.905848, 1.63513], [5.93519, 1.650497, 2.681217], [8.07572, 7.768213, 2.354613], [5.784827, 4.539891, 3.162484], [8.035445, 0.024204, 3.092678], [5.704615, 7.301636, 4.03566], [8.39843, 2.816061, 3.677175], [5.537914, -0.384674, 4.620348], [7.77892, 5.750873, 4.425287], [4.593383, 2.618509, 14.123383], [7.841903, -2.703847, 14.474433], [4.181374, 5.308792, 13.451564], [6.567504, 0.800539, 13.74099], [4.874059, -2.415291, 12.826282], [6.752455, 3.753551, 13.099366], [4.468122, 0.417188, 12.159785], [6.806229, 6.487752, 12.128134], [4.507406, 3.346194, 11.382951], [7.005502, -1.240723, 11.788182], [4.494254, 6.109209, 10.524432], [6.799081, 1.670883, 11.024414], [4.612196, -1.637664, 10.118968], [6.883343, 4.453852, 10.159105], [4.515081, 1.273174, 9.387169], [6.788485, 7.363585, 9.422491], [4.599582, 4.057827, 8.520164], [6.906528, -0.377244, 9.016645], [4.38429, 6.977191, 7.743432], [6.88778, 2.379829, 8.153287], [4.599318, -0.749562, 7.417411], [6.933697, 5.321478, 7.381299], [4.638613, 1.963865, 6.425748], [6.532116, 8.156808, 6.735509], [4.818197, 4.907761, 5.830594], [7.215316, 0.418843, 6.085944], [3.547345, 8.458529, 5.081969], [6.816814, 3.118549, 5.445759]]}, "relaxed_by_dft_angstrom": {"symbols": ["Ti", "Ti", "Ti", "Ti", "Ti", "Ti", "Ti", "Ti", "Ti", "Ti", "Ti", "Ti", "Ti", "Ti", "Ti", "Ti", "Ti", "Ti", "Ti", "Ti", "Ti", "Ti", "Ga", "Ti", "Ti", "Ti", "Ti", "Ti", "Ti", "Ti", "Ti", "Ti", "Ti", "Ti", "Ti", "Ti", "Ti", "Ti", "Ti", "Ti", "Ti", "Ti", "Ti", "Ti", "Ti", "Ti", "Ti", "Ti", "Ti", "Ti", "Ti", "Ti", "Ti", "Ti", "Ti", "Ti", "Ti", "Ti", "Ti", "Ti", "Ti", "Ti", "Ti", "Ti", "Ti", "Ti", "Ti", "Ti", "Ti", "Ti", "Ti", "Ti", "Ti", "Ti", "Ti", "Ti", "Ti", "Ti", "Ti", "Ti", "Ti", "Ti", "Ti", "Ti", "Ti", "Ti", "Ti", "Ti", "Ti", "Ti", "Ti", "Ti", "Ti", "Ti", "Ti", "Ti", "Ti", "Ti", "Ti", "Ti", "Ti", "Ti", "Ti", "Ti", "Ti", "Ti", "Ti", "Ti", "Ti", "Ti", "Ti", "Ti"], "cell": [[9.2738, 0.0, 0.0], [0.0, 10.582654, 0.0], [2.086605, -4.938572, 19.524311]], "positions": [[8.283342, -0.012763, 15.121525], [10.499041, 6.092786, 14.904702], [7.593489, 2.844576, 15.839693], [10.337419, -1.567314, 15.558599], [7.987291, 5.665708, 16.444364], [10.256457, 1.170299, 16.446762], [7.938677, -2.036857, 17.22862], [10.089564, 4.045044, 16.886382], [7.905891, 0.759992, 17.989293], [10.282874, -3.696914, 17.642312], [7.835024, 3.630928, 18.574309], [10.215811, -0.893762, 18.427072], [7.935484, -4.105367, 19.271351], [10.214783, 2.011245, 19.119445], [1.156884, 3.62013, 0.537952], [3.435398, 9.78805, 0.227251], [1.172767, 6.599402, 1.232392], [3.571468, 2.017021, 0.955287], [1.094525, 9.41027, 1.899529], [3.443055, 4.95698, 1.655039], [1.2886, 1.705282, 2.663008], [3.469817, 7.812775, 2.374771], [1.140754, 4.517639, 3.195001], [3.386925, 0.066971, 3.083905], [1.068838, 7.209359, 3.979118], [3.771897, 2.86027, 3.683441], [0.914076, -0.399061, 4.61758], [3.196727, 5.785351, 4.422293], [9.231281, 2.611767, 14.123691], [3.213709, -2.710738, 14.486675], [8.825388, 5.305683, 13.448037], [1.93034, 0.798505, 13.742446], [9.51234, -2.418757, 12.82309], [2.120814, 3.752582, 13.103005], [9.111155, 0.418322, 12.154354], [2.174406, 6.486073, 12.129836], [9.150961, 3.344682, 11.3875], [2.371027, -1.238007, 11.784268], [9.138054, 6.107326, 10.527691], [2.170146, 1.675073, 11.019163], [9.249099, -1.640814, 10.120166], [2.249983, 4.456875, 10.151388], [9.161459, 1.274031, 9.38107], [2.154947, 7.369205, 9.419035], [9.236964, 4.046457, 8.521048], [2.270098, -0.379526, 9.008185], [9.042951, 6.94706, 7.750693], [2.266302, 2.39221, 8.139611], [9.236466, -0.770268, 7.418895], [2.283696, 5.305895, 7.380524], [9.286262, 1.956105, 6.44386], [1.876347, 8.146328, 6.703309], [9.454367, 4.871042, 5.785189], [2.564567, 0.438664, 6.079728], [8.237562, 8.40381, 5.102416], [2.162067, 3.156939, 5.388103], [3.632184, -0.016573, 15.140914], [5.854111, 6.099636, 14.90604], [2.966232, 2.846484, 15.85231], [5.706402, -1.55373, 15.555556], [3.347233, 5.661317, 16.463731], [5.587471, 1.179808, 16.44974], [3.308974, -2.033672, 17.226494], [5.459675, 4.054698, 16.893456], [3.267076, 0.745551, 18.053418], [5.640952, -3.690361, 17.642072], [3.191922, 3.630825, 18.568734], [5.572591, -0.875975, 18.438849], [3.301572, -4.099495, 19.306613], [5.574258, 2.030281, 19.118056], [5.790228, 3.692952, 0.509773], [8.074287, 9.778143, 0.228706], [5.808634, 6.560264, 1.185954], [8.149606, 1.990786, 0.969474], [5.732537, 9.432742, 1.866045], [8.13012, 4.899238, 1.637017], [5.91791, 1.649746, 2.672987], [8.05096, 7.793317, 2.355543], [5.781546, 4.536918, 3.149964], [8.021219, 0.02332, 3.094795], [5.707092, 7.296312, 4.058286], [8.377504, 2.812294, 3.679121], [5.542133, -0.390312, 4.61827], [7.792304, 5.741208, 4.408618], [4.594112, 2.611449, 14.125472], [7.845033, -2.705767, 14.476736], [4.186596, 5.306421, 13.450745], [6.566015, 0.799415, 13.745438], [4.873539, -2.418119, 12.823398], [6.756662, 3.754522, 13.103513], [4.474324, 0.419917, 12.161223], [6.810478, 6.486951, 12.128915], [4.511685, 3.347588, 11.386185], [7.00765, -1.237492, 11.790395], [4.497356, 6.111795, 10.52955], [6.805258, 1.677441, 11.019648], [4.615276, -1.63261, 10.117662], [6.889397, 4.458761, 10.157028], [4.52045, 1.273601, 9.384834], [6.789937, 7.36401, 9.424164], [4.609851, 4.066476, 8.521774], [6.909705, -0.374551, 9.013905], [4.387704, 6.973939, 7.740462], [6.885523, 2.384459, 8.147202], [4.601606, -0.750439, 7.424825], [6.939037, 5.320895, 7.37688], [4.642485, 1.96156, 6.410799], [6.537908, 8.152586, 6.745112], [4.8059, 4.908727, 5.85189], [7.216163, 0.409049, 6.088238], [3.554828, 8.459892, 5.103425], [6.817646, 3.093735, 5.433318]]}}, {"cell": "Σ13(31-40) tilt boundary with one Ga", "site": "in place of one Ti, 0.1 Å from site 9, 12 neighbours at 2.69–3.18 Å and the next at 4.01", "energy_from_the_grain_eV": -0.059, "k_mesh": [4, 3, 2], "energy_eV": -281765.99801801576, "stress_GPa": [[-3.147, 0.0464, -0.2089], [0.0464, -0.2563, 0.0823], [-0.2089, 0.0823, -0.3469]], "total_site_moment_bohr_magnetons": 0.0, "start_made_by": "relaxation in the learned potential PET-MAD", "start_angstrom": {"symbols": ["Ti", "Ti", "Ti", "Ti", "Ti", "Ti", "Ti", "Ti", "Ti", "Ti", "Ti", "Ti", "Ti", "Ti", "Ti", "Ti", "Ti", "Ti", "Ti", "Ti", "Ti", "Ti", "Ti", "Ti", "Ti", "Ti", "Ti", "Ti", "Ti", "Ti", "Ti", "Ti", "Ti", "Ti", "Ti", "Ga", "Ti", "Ti", "Ti", "Ti", "Ti", "Ti", "Ti", "Ti", "Ti", "Ti", "Ti", "Ti", "Ti", "Ti", "Ti", "Ti", "Ti", "Ti", "Ti", "Ti", "Ti", "Ti", "Ti", "Ti", "Ti", "Ti", "Ti", "Ti", "Ti", "Ti", "Ti", "Ti", "Ti", "Ti", "Ti", "Ti", "Ti", "Ti", "Ti", "Ti", "Ti", "Ti", "Ti", "Ti", "Ti", "Ti", "Ti", "Ti", "Ti", "Ti", "Ti", "Ti", "Ti", "Ti", "Ti", "Ti", "Ti", "Ti", "Ti", "Ti", "Ti", "Ti", "Ti", "Ti", "Ti", "Ti", "Ti", "Ti", "Ti", "Ti", "Ti", "Ti", "Ti", "Ti", "Ti", "Ti"], "cell": [[9.2738, 0.0, 0.0], [0.0, 10.582654, 0.0], [2.086605, -4.938572, 19.524311]], "positions": [[8.288205, -0.019716, 15.107391], [10.487708, 6.126131, 14.883991], [7.627619, 2.84049, 15.844816], [10.361385, -1.574687, 15.519462], [8.007074, 5.665972, 16.435342], [10.255381, 1.178443, 16.406151], [7.954945, -2.042046, 17.192873], [10.109487, 4.072652, 16.870934], [7.916374, 0.760399, 17.982863], [10.290701, -3.691834, 17.645925], [7.835742, 3.662272, 18.555393], [10.230745, -0.888277, 18.393202], [7.954358, -4.084346, 19.302757], [10.216712, 2.043129, 19.078534], [1.179929, 3.671614, 0.470564], [3.447005, 9.790376, 0.248423], [1.170935, 6.602137, 1.15422], [3.557887, 2.043552, 0.993851], [1.107542, 9.408854, 1.88672], [3.482366, 4.944787, 1.571111], [1.297179, 1.654848, 2.67169], [3.442332, 7.753037, 2.367574], [1.142973, 4.541346, 3.146623], [3.393044, 0.034785, 3.118581], [1.052198, 7.291319, 4.026407], [3.78669, 2.862205, 3.717227], [0.894623, -0.383943, 4.642405], [3.118567, 5.728847, 4.442911], [9.276187, 2.624366, 14.11755], [3.213567, -2.7459, 14.428074], [8.831732, 5.281328, 13.438968], [1.945401, 0.78452, 13.711125], [9.481043, -2.384837, 12.781798], [2.146719, 3.791361, 13.050681], [9.105479, 0.420899, 12.144538], [2.153838, 6.464296, 12.185721], [9.127956, 3.311814, 11.384698], [2.352424, -1.322251, 11.751181], [9.146253, 6.144103, 10.599296], [2.160854, 1.680705, 11.029916], [9.191349, -1.583993, 10.09099], [2.247402, 4.449834, 10.241479], [9.149772, 1.295066, 9.360091], [2.131834, 7.409287, 9.520784], [9.239356, 4.090356, 8.563238], [2.262578, -0.385439, 9.05142], [9.024554, 6.971131, 7.810486], [2.246757, 2.416194, 8.170439], [9.247046, -0.746635, 7.401014], [2.281475, 5.327425, 7.45257], [9.262274, 1.992303, 6.449177], [1.88334, 8.140578, 6.767619], [9.46998, 4.934546, 5.848532], [2.550692, 0.419239, 6.124998], [8.181766, 8.410576, 5.109594], [2.161673, 3.111357, 5.439956], [3.631108, -0.044144, 15.113762], [5.862037, 6.10964, 14.914834], [2.966523, 2.857569, 15.809878], [5.71159, -1.569265, 15.522294], [3.35876, 5.679968, 16.419992], [5.620283, 1.166454, 16.408894], [3.322082, -2.052529, 17.181109], [5.457478, 4.04931, 16.859702], [3.28032, 0.771917, 17.977138], [5.656836, -3.705562, 17.660548], [3.201038, 3.659335, 18.545432], [5.587848, -0.892082, 18.398916], [3.314836, -4.08282, 19.292581], [5.582623, 2.038128, 19.080663], [5.816796, 3.669309, 0.469502], [8.085415, 9.791231, 0.247177], [5.808093, 6.598012, 1.159791], [8.196699, 2.048397, 0.991754], [5.742737, 9.40565, 1.891127], [8.119056, 4.946893, 1.565034], [5.93133, 1.650724, 2.674992], [8.07821, 7.756344, 2.365393], [5.778535, 4.536267, 3.14679], [8.031732, 0.038827, 3.110511], [5.686294, 7.278056, 4.034605], [8.423363, 2.864735, 3.70725], [5.535143, -0.398208, 4.643338], [7.767927, 5.730834, 4.42781], [4.589787, 2.572985, 14.103702], [7.862587, -2.718406, 14.464515], [4.238708, 5.245281, 13.444787], [6.572799, 0.783536, 13.711408], [4.886778, -2.415414, 12.798455], [6.771018, 3.72037, 13.128265], [4.447951, 0.374826, 12.145186], [6.80746, 6.465204, 12.145092], [4.548282, 3.279347, 11.394638], [7.000862, -1.24655, 11.787786], [4.451436, 6.099204, 10.639746], [6.800434, 1.620696, 11.004243], [4.626065, -1.618725, 10.098837], [6.881757, 4.475517, 10.173751], [4.507734, 1.274018, 9.373397], [6.760418, 7.317233, 9.455208], [4.588743, 4.081251, 8.564819], [6.891553, -0.372672, 8.962638], [4.375804, 6.955999, 7.833402], [6.8778, 2.419916, 8.167017], [4.565081, -0.773391, 7.416374], [6.934475, 5.308271, 7.378309], [4.634688, 1.959516, 6.452984], [6.512555, 8.139648, 6.765005], [4.800289, 4.913314, 5.855485], [7.202376, 0.420325, 6.108294], [3.547933, 8.407539, 5.115826], [6.785449, 3.098084, 5.423369]]}, "relaxed_by_dft_angstrom": {"symbols": ["Ti", "Ti", "Ti", "Ti", "Ti", "Ti", "Ti", "Ti", "Ti", "Ti", "Ti", "Ti", "Ti", "Ti", "Ti", "Ti", "Ti", "Ti", "Ti", "Ti", "Ti", "Ti", "Ti", "Ti", "Ti", "Ti", "Ti", "Ti", "Ti", "Ti", "Ti", "Ti", "Ti", "Ti", "Ti", "Ga", "Ti", "Ti", "Ti", "Ti", "Ti", "Ti", "Ti", "Ti", "Ti", "Ti", "Ti", "Ti", "Ti", "Ti", "Ti", "Ti", "Ti", "Ti", "Ti", "Ti", "Ti", "Ti", "Ti", "Ti", "Ti", "Ti", "Ti", "Ti", "Ti", "Ti", "Ti", "Ti", "Ti", "Ti", "Ti", "Ti", "Ti", "Ti", "Ti", "Ti", "Ti", "Ti", "Ti", "Ti", "Ti", "Ti", "Ti", "Ti", "Ti", "Ti", "Ti", "Ti", "Ti", "Ti", "Ti", "Ti", "Ti", "Ti", "Ti", "Ti", "Ti", "Ti", "Ti", "Ti", "Ti", "Ti", "Ti", "Ti", "Ti", "Ti", "Ti", "Ti", "Ti", "Ti", "Ti", "Ti"], "cell": [[9.2738, 0.0, 0.0], [0.0, 10.582654, 0.0], [2.086605, -4.938572, 19.524311]], "positions": [[8.269449, -0.009135, 15.127519], [10.502127, 6.124364, 14.863044], [7.638709, 2.844451, 15.854118], [10.345114, -1.576393, 15.521514], [8.010465, 5.664675, 16.43629], [10.265569, 1.176298, 16.407706], [7.940916, -2.048876, 17.179615], [10.117036, 4.070195, 16.876794], [7.923883, 0.760311, 17.98613], [10.289092, -3.685542, 17.64824], [7.839404, 3.660441, 18.555863], [10.229679, -0.893278, 18.383928], [7.955706, -4.085089, 19.298821], [10.220508, 2.045308, 19.086197], [1.181641, 3.66728, 0.461311], [3.450382, 9.790813, 0.245996], [1.1745, 6.596522, 1.159523], [3.556876, 2.04253, 0.983828], [1.114188, 9.404749, 1.887504], [3.48066, 4.934083, 1.56436], [1.297781, 1.654662, 2.662385], [3.445181, 7.747785, 2.364154], [1.140253, 4.536941, 3.147051], [3.397399, 0.034155, 3.11574], [1.059358, 7.295949, 4.038579], [3.786994, 2.86032, 3.719333], [0.895031, -0.378857, 4.641434], [3.128338, 5.729624, 4.426786], [9.291525, 2.625851, 14.124143], [3.210585, -2.754794, 14.420248], [8.844251, 5.282888, 13.444874], [1.937682, 0.784792, 13.707179], [9.440745, -2.391879, 12.768342], [2.14554, 3.816376, 13.038957], [9.081209, 0.410651, 12.157102], [2.170082, 6.482055, 12.2187], [9.11027, 3.291715, 11.388283], [2.336225, -1.304991, 11.751094], [9.158081, 6.154465, 10.633228], [2.14982, 1.66108, 11.036577], [9.1859, -1.568242, 10.080188], [2.25279, 4.441169, 10.246546], [9.143161, 1.284472, 9.363052], [2.127683, 7.406096, 9.523294], [9.231272, 4.103488, 8.572094], [2.256733, -0.372816, 9.020546], [9.032215, 6.978122, 7.808072], [2.243931, 2.422754, 8.176129], [9.2306, -0.743522, 7.393812], [2.289359, 5.334511, 7.461063], [9.26864, 2.006152, 6.452324], [1.905944, 8.146327, 6.781644], [9.474975, 4.934975, 5.854454], [2.551121, 0.427625, 6.126688], [8.183376, 8.408301, 5.107768], [2.168187, 3.116276, 5.447129], [3.613783, -0.042347, 15.115974], [5.863387, 6.103422, 14.937634], [2.959122, 2.848351, 15.803106], [5.705055, -1.571755, 15.482879], [3.354149, 5.68058, 16.427044], [5.626159, 1.164679, 16.409158], [3.328313, -2.044996, 17.174823], [5.458023, 4.042637, 16.848631], [3.283226, 0.767664, 17.984579], [5.655087, -3.711621, 17.659197], [3.210398, 3.655939, 18.547416], [5.592186, -0.887357, 18.384314], [3.310033, -4.084361, 19.290081], [5.587418, 2.03221, 19.080895], [5.815713, 3.664171, 0.464145], [8.090188, 9.78943, 0.245256], [5.809614, 6.592944, 1.165561], [8.197626, 2.048486, 0.98832], [5.747893, 9.401489, 1.892889], [8.118574, 4.939446, 1.557507], [5.933481, 1.655025, 2.664069], [8.082221, 7.750631, 2.365543], [5.77766, 4.539058, 3.147749], [8.035788, 0.036025, 3.105357], [5.693442, 7.289294, 4.04563], [8.419778, 2.860179, 3.710458], [5.534968, -0.378182, 4.643911], [7.777353, 5.729136, 4.417673], [4.580419, 2.561192, 14.112209], [7.864648, -2.689797, 14.45522], [4.260037, 5.241772, 13.444256], [6.569618, 0.787991, 13.704389], [4.831576, -2.446471, 12.769], [6.7808, 3.70878, 13.157929], [4.439172, 0.364795, 12.144889], [6.8051, 6.454496, 12.154475], [4.553586, 3.262414, 11.404869], [6.970912, -1.249609, 11.772721], [4.455113, 6.083626, 10.641157], [6.793326, 1.611589, 11.002589], [4.616233, -1.617326, 10.07197], [6.884935, 4.481571, 10.185464], [4.505069, 1.268362, 9.368454], [6.772189, 7.320415, 9.481956], [4.597576, 4.069142, 8.552205], [6.885394, -0.375625, 8.966463], [4.389019, 6.955879, 7.849228], [6.889089, 2.416842, 8.175525], [4.568898, -0.760812, 7.398736], [6.935662, 5.322687, 7.371587], [4.63694, 1.972305, 6.463021], [6.532348, 8.149766, 6.78728], [4.79503, 4.923841, 5.858153], [7.205954, 0.430942, 6.100363], [3.547073, 8.410017, 5.106958], [6.784028, 3.107344, 5.429077]]}}, {"cell": "Σ13(31-40) tilt boundary with one Ga", "site": "in place of one Ti, 0.0 Å from site 17, 12 neighbours at 2.70–3.03 Å and the next at 4.12", "energy_from_the_grain_eV": 0.012, "k_mesh": [4, 3, 2], "energy_eV": -281765.9375536807, "stress_GPa": [[-2.9175, -0.0107, -0.2741], [-0.0107, -0.078, -0.0389], [-0.2741, -0.0389, -0.7002]], "total_site_moment_bohr_magnetons": 0.0, "start_made_by": "relaxation in the learned potential PET-MAD", "start_angstrom": {"symbols": ["Ti", "Ti", "Ti", "Ti", "Ga", "Ti", "Ti", "Ti", "Ti", "Ti", "Ti", "Ti", "Ti", "Ti", "Ti", "Ti", "Ti", "Ti", "Ti", "Ti", "Ti", "Ti", "Ti", "Ti", "Ti", "Ti", "Ti", "Ti", "Ti", "Ti", "Ti", "Ti", "Ti", "Ti", "Ti", "Ti", "Ti", "Ti", "Ti", "Ti", "Ti", "Ti", "Ti", "Ti", "Ti", "Ti", "Ti", "Ti", "Ti", "Ti", "Ti", "Ti", "Ti", "Ti", "Ti", "Ti", "Ti", "Ti", "Ti", "Ti", "Ti", "Ti", "Ti", "Ti", "Ti", "Ti", "Ti", "Ti", "Ti", "Ti", "Ti", "Ti", "Ti", "Ti", "Ti", "Ti", "Ti", "Ti", "Ti", "Ti", "Ti", "Ti", "Ti", "Ti", "Ti", "Ti", "Ti", "Ti", "Ti", "Ti", "Ti", "Ti", "Ti", "Ti", "Ti", "Ti", "Ti", "Ti", "Ti", "Ti", "Ti", "Ti", "Ti", "Ti", "Ti", "Ti", "Ti", "Ti", "Ti", "Ti", "Ti", "Ti"], "cell": [[9.2738, 0.0, 0.0], [0.0, 10.582654, 0.0], [2.086605, -4.938572, 19.524311]], "positions": [[8.250659, -0.001248, 15.150103], [10.423248, 6.149558, 14.967283], [7.687565, 2.981906, 15.784588], [10.35676, -1.496262, 15.517237], [7.979025, 5.76619, 16.523353], [10.241279, 1.258012, 16.408885], [7.946104, -2.029787, 17.18222], [10.148265, 4.133811, 16.964245], [7.917921, 0.818713, 17.966294], [10.280972, -3.671109, 17.683796], [7.873566, 3.718127, 18.562999], [10.219717, -0.849853, 18.374831], [7.960563, -4.118451, 19.294927], [10.232273, 2.075441, 19.085455], [1.183877, 3.66644, 0.44537], [3.459875, 9.812362, 0.275701], [1.182543, 6.590788, 1.153598], [3.568504, 2.061478, 0.971482], [1.129789, 9.374818, 1.91801], [3.492843, 4.950117, 1.550805], [1.296592, 1.623046, 2.647232], [3.455862, 7.741723, 2.36777], [1.155482, 4.507973, 3.123652], [3.409014, 0.032959, 3.118565], [1.055941, 7.247477, 4.025978], [3.796548, 2.848208, 3.701055], [0.908866, -0.415529, 4.647988], [3.134734, 5.702159, 4.419134], [9.197928, 2.542487, 14.041469], [3.191652, -2.687079, 14.462655], [8.726034, 5.265134, 13.555865], [1.956733, 0.824276, 13.711646], [9.491243, -2.460892, 12.847902], [2.083372, 3.792394, 13.1279], [9.101575, 0.363861, 12.170046], [2.149667, 6.473517, 12.143821], [9.141058, 3.339642, 11.376039], [2.352273, -1.249948, 11.791279], [9.114492, 6.073333, 10.564112], [2.145487, 1.660927, 11.03168], [9.239595, -1.675036, 10.136368], [2.238621, 4.450421, 10.154316], [9.14751, 1.2402, 9.386362], [2.136954, 7.336362, 9.438763], [9.227299, 4.029866, 8.532924], [2.259401, -0.404303, 9.02585], [9.024675, 6.925069, 7.77929], [2.243273, 2.364961, 8.161227], [9.225109, -0.801468, 7.432463], [2.288813, 5.282796, 7.378651], [9.273847, 1.931212, 6.448003], [1.880438, 8.116855, 6.7449], [9.456984, 4.879579, 5.823651], [2.566352, 0.385739, 6.119023], [8.189982, 8.389229, 5.106229], [2.161365, 3.065727, 5.419043], [3.631958, 0.027037, 15.142208], [5.845555, 6.179205, 14.9184], [2.998386, 2.892201, 15.842536], [5.695769, -1.493068, 15.533105], [3.348059, 5.697474, 16.455964], [5.625613, 1.291325, 16.409178], [3.30737, -2.037072, 17.19748], [5.528331, 4.144343, 16.886738], [3.284437, 0.781951, 17.974558], [5.646038, -3.659742, 17.666503], [3.243711, 3.659987, 18.554825], [5.598621, -0.839795, 18.369332], [3.319344, -4.0806, 19.300552], [5.602328, 2.080039, 19.087906], [5.821125, 3.663112, 0.430479], [8.128579, 9.792879, 0.297548], [5.8203, 6.59462, 1.147074], [8.190643, 2.062635, 0.979182], [5.759289, 9.394032, 1.875572], [8.125521, 4.943518, 1.555918], [5.93535, 1.632105, 2.65764], [8.085536, 7.740208, 2.375837], [5.789572, 4.511009, 3.121402], [8.042889, 0.030046, 3.12224], [5.692483, 7.254643, 4.023854], [8.440364, 2.845141, 3.707981], [5.544567, -0.420553, 4.63925], [7.768933, 5.702112, 4.421995], [4.588779, 2.640574, 14.115581], [7.829354, -2.702611, 14.511922], [4.163759, 5.318053, 13.463347], [6.578149, 0.81472, 13.723686], [4.862826, -2.420865, 12.82753], [6.732053, 3.739195, 13.028593], [4.467554, 0.404188, 12.158823], [6.801908, 6.485292, 12.162687], [4.478233, 3.32442, 11.390388], [6.99436, -1.251232, 11.797776], [4.485202, 6.090488, 10.552818], [6.796613, 1.659368, 11.021452], [4.602763, -1.660377, 10.125851], [6.866446, 4.43666, 10.151765], [4.506875, 1.249708, 9.390809], [6.778237, 7.341709, 9.43807], [4.588202, 4.028935, 8.527424], [6.898622, -0.40391, 9.024012], [4.387577, 6.929193, 7.777228], [6.882402, 2.362846, 8.154019], [4.590087, -0.793032, 7.428176], [6.923436, 5.284957, 7.383111], [4.635503, 1.935176, 6.443447], [6.516608, 8.117837, 6.743889], [4.823408, 4.885333, 5.819301], [7.201901, 0.384263, 6.116211], [3.546834, 8.392557, 5.100567], [6.800024, 3.068326, 5.419455]]}, "relaxed_by_dft_angstrom": {"symbols": ["Ti", "Ti", "Ti", "Ti", "Ga", "Ti", "Ti", "Ti", "Ti", "Ti", "Ti", "Ti", "Ti", "Ti", "Ti", "Ti", "Ti", "Ti", "Ti", "Ti", "Ti", "Ti", "Ti", "Ti", "Ti", "Ti", "Ti", "Ti", "Ti", "Ti", "Ti", "Ti", "Ti", "Ti", "Ti", "Ti", "Ti", "Ti", "Ti", "Ti", "Ti", "Ti", "Ti", "Ti", "Ti", "Ti", "Ti", "Ti", "Ti", "Ti", "Ti", "Ti", "Ti", "Ti", "Ti", "Ti", "Ti", "Ti", "Ti", "Ti", "Ti", "Ti", "Ti", "Ti", "Ti", "Ti", "Ti", "Ti", "Ti", "Ti", "Ti", "Ti", "Ti", "Ti", "Ti", "Ti", "Ti", "Ti", "Ti", "Ti", "Ti", "Ti", "Ti", "Ti", "Ti", "Ti", "Ti", "Ti", "Ti", "Ti", "Ti", "Ti", "Ti", "Ti", "Ti", "Ti", "Ti", "Ti", "Ti", "Ti", "Ti", "Ti", "Ti", "Ti", "Ti", "Ti", "Ti", "Ti", "Ti", "Ti", "Ti", "Ti"], "cell": [[9.2738, 0.0, 0.0], [0.0, 10.582654, 0.0], [2.086605, -4.938572, 19.524311]], "positions": [[8.242935, 0.005355, 15.150424], [10.432837, 6.16115, 14.968562], [7.666047, 2.921863, 15.792232], [10.368235, -1.493939, 15.499732], [7.996347, 5.716168, 16.477217], [10.259926, 1.234871, 16.408304], [7.953562, -2.0395, 17.173578], [10.134129, 4.115494, 16.930845], [7.923314, 0.805944, 17.965307], [10.29156, -3.70857, 17.66845], [7.870636, 3.712269, 18.56589], [10.229862, -0.866071, 18.371575], [7.974146, -4.120407, 19.309328], [10.240533, 2.057958, 19.080877], [1.191591, 3.661548, 0.450419], [3.45001, 9.798414, 0.29155], [1.187932, 6.596204, 1.15396], [3.577114, 2.062909, 0.978413], [1.127786, 9.380422, 1.926875], [3.498095, 4.949363, 1.547546], [1.301487, 1.622674, 2.636946], [3.455075, 7.740487, 2.374634], [1.158386, 4.512035, 3.124435], [3.409739, 0.037326, 3.125506], [1.055151, 7.248172, 4.035024], [3.792956, 2.84809, 3.696304], [0.910881, -0.40715, 4.651276], [3.129197, 5.702063, 4.423581], [9.213129, 2.56562, 14.083416], [3.183277, -2.671594, 14.430907], [8.716821, 5.282883, 13.561818], [1.958321, 0.834812, 13.709302], [9.484133, -2.454036, 12.837384], [2.087081, 3.794839, 13.13468], [9.093307, 0.377979, 12.167674], [2.150973, 6.476399, 12.138758], [9.145549, 3.335499, 11.389845], [2.344432, -1.242217, 11.781712], [9.1059, 6.072201, 10.569168], [2.138613, 1.661259, 11.025844], [9.224336, -1.668566, 10.139001], [2.234561, 4.453443, 10.150755], [9.141096, 1.242806, 9.388407], [2.128623, 7.342017, 9.444892], [9.221143, 4.031787, 8.537281], [2.250098, -0.402442, 9.020203], [9.024438, 6.926371, 7.783729], [2.240039, 2.370474, 8.160468], [9.21457, -0.796666, 7.429882], [2.284596, 5.287978, 7.382064], [9.272166, 1.937712, 6.449511], [1.884382, 8.120091, 6.753469], [9.452501, 4.882016, 5.826467], [2.563769, 0.388236, 6.121245], [8.187239, 8.390434, 5.103267], [2.157499, 3.067378, 5.420533], [3.631267, 0.034846, 15.147895], [5.842369, 6.204741, 14.926075], [2.987333, 2.891954, 15.854184], [5.699627, -1.492988, 15.529632], [3.365185, 5.698151, 16.443601], [5.620197, 1.285777, 16.415051], [3.309011, -2.062111, 17.18424], [5.515468, 4.148601, 16.883288], [3.290848, 0.770326, 17.983824], [5.687, -3.667344, 17.642633], [3.235065, 3.657626, 18.555348], [5.597024, -0.851211, 18.367671], [3.341573, -4.083044, 19.281225], [5.60675, 2.068989, 19.089322], [5.82697, 3.664117, 0.435839], [8.132392, 9.78609, 0.312237], [5.826614, 6.592526, 1.149411], [8.206732, 2.056213, 0.979929], [5.758102, 9.386134, 1.905104], [8.134777, 4.939685, 1.550057], [5.943967, 1.637433, 2.660744], [8.091776, 7.736733, 2.376721], [5.793447, 4.511239, 3.117263], [8.045349, 0.033619, 3.133665], [5.692186, 7.252422, 4.028091], [8.442537, 2.845849, 3.702057], [5.543364, -0.41209, 4.644404], [7.764763, 5.701227, 4.421929], [4.597639, 2.646403, 14.126336], [7.831978, -2.697763, 14.512437], [4.175063, 5.319485, 13.449629], [6.572042, 0.832712, 13.719403], [4.852507, -2.411629, 12.823776], [6.743229, 3.755279, 13.034084], [4.457849, 0.408113, 12.152733], [6.795051, 6.500989, 12.160911], [4.476079, 3.320029, 11.398271], [6.983824, -1.242259, 11.800462], [4.478189, 6.090458, 10.549045], [6.791389, 1.669258, 11.013999], [4.592783, -1.660134, 10.123378], [6.858979, 4.436024, 10.15804], [4.498668, 1.251184, 9.390046], [6.776726, 7.342939, 9.442772], [4.586596, 4.029867, 8.524843], [6.89016, -0.401941, 9.026485], [4.386899, 6.93209, 7.782368], [6.879205, 2.363557, 8.152831], [4.583256, -0.787092, 7.424406], [6.918939, 5.289122, 7.385178], [4.633242, 1.943366, 6.438769], [6.520131, 8.119714, 6.751538], [4.819412, 4.889826, 5.818789], [7.200672, 0.386132, 6.116672], [3.546977, 8.392928, 5.100161], [6.79726, 3.068469, 5.417951]]}}, {"cell": "clean (10-11) twin boundary", "k_mesh": [4, 6, 1], "energy_eV": -210366.14538684112, "stress_GPa": [[1.9174, 0.0083, -0.1148], [0.0083, -0.379, 0.297], [-0.1148, 0.297, -0.4918]], "total_site_moment_bohr_magnetons": 0.0, "start_made_by": "relaxation in the learned potential PET-MAD", "start_angstrom": {"symbols": ["Ti", "Ti", "Ti", "Ti", "Ti", "Ti", "Ti", "Ti", "Ti", "Ti", "Ti", "Ti", "Ti", "Ti", "Ti", "Ti", "Ti", "Ti", "Ti", "Ti", "Ti", "Ti", "Ti", "Ti", "Ti", "Ti", "Ti", "Ti", "Ti", "Ti", "Ti", "Ti", "Ti", "Ti", "Ti", "Ti", "Ti", "Ti", "Ti", "Ti", "Ti", "Ti", "Ti", "Ti", "Ti", "Ti", "Ti", "Ti", "Ti", "Ti", "Ti", "Ti", "Ti", "Ti", "Ti", "Ti", "Ti", "Ti", "Ti", "Ti", "Ti", "Ti", "Ti", "Ti", "Ti", "Ti", "Ti", "Ti", "Ti", "Ti", "Ti", "Ti", "Ti", "Ti", "Ti", "Ti", "Ti", "Ti", "Ti", "Ti", "Ti", "Ti", "Ti", "Ti"], "cell": [[8.8053, -0.0, 0.0], [-1.46755, 5.287906, 0.0], [-0.073378, 0.969449, 31.313173]], "positions": [[3.486124, 5.436102, 23.640529], [3.490704, 1.723911, 25.576501], [2.013436, 4.234139, 25.853377], [0.542851, 2.951038, 27.968863], [3.483304, 5.728514, 27.950425], [2.016021, 4.259084, 30.094539], [0.551189, 1.717879, 30.318815], [3.560421, 4.540173, 1.024664], [2.095589, 1.998968, 1.24894], [0.628306, 0.529538, 3.393053], [3.568759, 3.307015, 3.374616], [2.098174, 2.023913, 5.490102], [3.556006, 4.534141, 5.766978], [0.625486, 0.82195, 7.702949], [2.029194, 2.969499, 23.308551], [0.556047, 1.35005, 21.420337], [3.504996, 4.187497, 21.060325], [2.030999, 2.549173, 19.199311], [2.048123, 5.394744, 18.825165], [3.50841, 3.748591, 16.974285], [2.059592, 1.309107, 16.595718], [2.052018, 4.948945, 14.74776], [0.6032, 2.509461, 14.369194], [2.063487, 0.863308, 12.518314], [2.080611, 3.708879, 12.144168], [0.606614, 2.070555, 10.283154], [3.555563, 4.908002, 9.923141], [2.082416, 3.288553, 8.034928], [6.421224, 5.436102, 23.640529], [6.425804, 1.723911, 25.576501], [4.948536, 4.234139, 25.853377], [3.477951, 2.951038, 27.968863], [6.418404, 5.728514, 27.950425], [4.951121, 4.259084, 30.094539], [3.486289, 1.717879, 30.318815], [6.495521, 4.540173, 1.024664], [5.030689, 1.998968, 1.24894], [3.563406, 0.529538, 3.393053], [6.503859, 3.307015, 3.374616], [5.033274, 2.023913, 5.490102], [6.491106, 4.534141, 5.766978], [3.560586, 0.82195, 7.702949], [4.964294, 2.969499, 23.308551], [3.491147, 1.35005, 21.420337], [6.440096, 4.187497, 21.060325], [4.966099, 2.549173, 19.199311], [4.983223, 5.394744, 18.825165], [6.44351, 3.748591, 16.974285], [4.994692, 1.309107, 16.595718], [4.987118, 4.948945, 14.74776], [3.5383, 2.509461, 14.369194], [4.998587, 0.863308, 12.518314], [5.015711, 3.708879, 12.144168], [3.541714, 2.070555, 10.283154], [6.490663, 4.908002, 9.923141], [5.017516, 3.288553, 8.034928], [0.551024, 5.436102, 23.640529], [0.555604, 1.723911, 25.576501], [-0.921664, 4.234139, 25.853377], [6.413051, 2.951038, 27.968863], [0.548204, 5.728514, 27.950425], [-0.919079, 4.259084, 30.094539], [6.421389, 1.717879, 30.318815], [0.625321, 4.540173, 1.024664], [7.965789, 1.998968, 1.24894], [6.498506, 0.529538, 3.393053], [0.633659, 3.307015, 3.374616], [7.968374, 2.023913, 5.490102], [0.620906, 4.534141, 5.766978], [6.495686, 0.82195, 7.702949], [7.899394, 2.969499, 23.308551], [6.426247, 1.35005, 21.420337], [0.569896, 4.187497, 21.060325], [7.901199, 2.549173, 19.199311], [-0.886977, 5.394744, 18.825165], [0.57331, 3.748591, 16.974285], [7.929792, 1.309107, 16.595718], [-0.883082, 4.948945, 14.74776], [6.4734, 2.509461, 14.369194], [7.933687, 0.863308, 12.518314], [-0.854489, 3.708879, 12.144168], [6.476814, 2.070555, 10.283154], [0.620463, 4.908002, 9.923141], [-0.852684, 3.288553, 8.034928]]}, "relaxed_by_dft_angstrom": {"symbols": ["Ti", "Ti", "Ti", "Ti", "Ti", "Ti", "Ti", "Ti", "Ti", "Ti", "Ti", "Ti", "Ti", "Ti", "Ti", "Ti", "Ti", "Ti", "Ti", "Ti", "Ti", "Ti", "Ti", "Ti", "Ti", "Ti", "Ti", "Ti", "Ti", "Ti", "Ti", "Ti", "Ti", "Ti", "Ti", "Ti", "Ti", "Ti", "Ti", "Ti", "Ti", "Ti", "Ti", "Ti", "Ti", "Ti", "Ti", "Ti", "Ti", "Ti", "Ti", "Ti", "Ti", "Ti", "Ti", "Ti", "Ti", "Ti", "Ti", "Ti", "Ti", "Ti", "Ti", "Ti", "Ti", "Ti", "Ti", "Ti", "Ti", "Ti", "Ti", "Ti", "Ti", "Ti", "Ti", "Ti", "Ti", "Ti", "Ti", "Ti", "Ti", "Ti", "Ti", "Ti"], "cell": [[8.8053, 0.0, 0.0], [-1.46755, 5.287906, 0.0], [-0.073378, 0.969449, 31.313173]], "positions": [[3.495286, 5.414456, 23.63594], [3.494652, 1.707471, 25.536297], [2.023453, 4.215751, 25.852533], [0.554068, 2.956346, 27.962268], [3.489871, 5.748814, 27.931642], [2.02027, 4.261156, 30.074581], [0.552258, 1.728696, 30.354635], [3.559352, 4.529356, 0.988843], [2.09134, 1.996896, 1.268897], [0.621739, 0.509238, 3.411836], [3.557542, 3.301706, 3.381211], [2.088157, 2.042301, 5.490946], [3.552058, 4.550581, 5.807181], [0.616324, 0.843596, 7.707539], [2.031868, 2.946477, 23.2965], [0.565775, 1.336462, 21.414758], [3.506016, 4.17412, 21.056302], [2.039961, 2.541914, 19.194436], [2.046486, 5.387071, 18.822816], [3.515363, 3.746804, 16.9704], [2.055124, 1.305577, 16.597514], [2.056486, 4.952475, 14.745965], [0.596247, 2.511248, 14.373079], [2.065124, 0.870981, 12.520663], [2.071649, 3.716138, 12.149042], [0.605594, 2.083932, 10.287177], [3.545835, 4.92159, 9.92872], [2.079742, 3.311575, 8.046978], [6.430386, 5.414456, 23.63594], [6.429752, 1.707471, 25.536297], [4.958553, 4.215751, 25.852533], [3.489168, 2.956346, 27.962268], [6.424971, 5.748814, 27.931642], [4.95537, 4.261156, 30.074581], [3.487358, 1.728696, 30.354635], [6.494452, 4.529356, 0.988843], [5.02644, 1.996896, 1.268897], [3.556839, 0.509238, 3.411836], [6.492642, 3.301706, 3.381211], [5.023257, 2.042301, 5.490946], [6.487158, 4.550581, 5.807181], [3.551424, 0.843596, 7.707539], [4.966968, 2.946477, 23.2965], [3.500875, 1.336462, 21.414758], [6.441116, 4.17412, 21.056302], [4.975061, 2.541914, 19.194436], [4.981586, 5.387071, 18.822816], [6.450463, 3.746804, 16.9704], [4.990224, 1.305577, 16.597514], [4.991586, 4.952475, 14.745965], [3.531347, 2.511248, 14.373079], [5.000224, 0.870981, 12.520663], [5.006749, 3.716138, 12.149042], [3.540694, 2.083932, 10.287177], [6.480935, 4.92159, 9.92872], [5.014842, 3.311575, 8.046978], [0.560186, 5.414456, 23.63594], [0.559552, 1.707471, 25.536297], [-0.911647, 4.215751, 25.852533], [6.424268, 2.956346, 27.962268], [0.554771, 5.748814, 27.931642], [-0.91483, 4.261156, 30.074581], [6.422458, 1.728696, 30.354635], [0.624252, 4.529356, 0.988843], [7.96154, 1.996896, 1.268897], [6.491939, 0.509238, 3.411836], [0.622442, 3.301706, 3.381211], [7.958357, 2.042301, 5.490946], [0.616958, 4.550581, 5.807181], [6.486524, 0.843596, 7.707539], [7.902068, 2.946477, 23.2965], [6.435975, 1.336462, 21.414758], [0.570916, 4.17412, 21.056302], [7.910161, 2.541914, 19.194436], [-0.888614, 5.387071, 18.822816], [0.580263, 3.746804, 16.9704], [7.925324, 1.305577, 16.597514], [-0.878614, 4.952475, 14.745965], [6.466447, 2.511248, 14.373079], [7.935324, 0.870981, 12.520663], [-0.863451, 3.716138, 12.149042], [6.475794, 2.083932, 10.287177], [0.610735, 4.92159, 9.92872], [-0.855358, 3.311575, 8.046978]]}}, {"cell": "(10-11) twin boundary with one Ga", "site": "in place of one Ti, 0.1 Å from site 2, with like sites only 2.94 Å apart, 11 neighbours at 2.65–2.94 Å and the next at 4.03", "energy_from_the_grain_eV": -0.129, "k_mesh": [4, 6, 1], "energy_eV": -211653.30721922033, "stress_GPa": [[1.6995, -0.0178, -0.1096], [-0.0178, 0.0415, 0.308], [-0.1096, 0.308, -0.0771]], "total_site_moment_bohr_magnetons": 0.0, "start_made_by": "relaxation in the learned potential PET-MAD", "start_angstrom": {"symbols": ["Ti", "Ti", "Ti", "Ti", "Ti", "Ti", "Ti", "Ti", "Ti", "Ti", "Ti", "Ti", "Ti", "Ti", "Ti", "Ti", "Ti", "Ti", "Ti", "Ti", "Ti", "Ti", "Ti", "Ti", "Ti", "Ti", "Ti", "Ti", "Ti", "Ti", "Ti", "Ti", "Ti", "Ti", "Ti", "Ti", "Ti", "Ti", "Ti", "Ti", "Ti", "Ti", "Ti", "Ti", "Ti", "Ti", "Ti", "Ti", "Ti", "Ti", "Ti", "Ti", "Ti", "Ti", "Ti", "Ti", "Ti", "Ti", "Ti", "Ti", "Ti", "Ti", "Ti", "Ti", "Ti", "Ti", "Ga", "Ti", "Ti", "Ti", "Ti", "Ti", "Ti", "Ti", "Ti", "Ti", "Ti", "Ti", "Ti", "Ti", "Ti", "Ti", "Ti", "Ti"], "cell": [[8.8053, 0.0, 0.0], [-1.46755, 5.287906, 0.0], [-0.073378, 0.969449, 31.313173]], "positions": [[3.498611, 5.430839, 23.645853], [3.502652, 1.719384, 25.55685], [2.030131, 4.230558, 25.872447], [0.552674, 2.966082, 27.993606], [3.494552, 5.761208, 27.975574], [2.013402, 4.257253, 30.106355], [0.559464, 1.750716, 30.420376], [3.583538, 4.507532, 0.957161], [2.113545, 1.974468, 1.351799], [0.650284, 0.434366, 3.421692], [3.516565, 3.25412, 3.390511], [2.109687, 2.014723, 5.42878], [3.571382, 4.528696, 5.858448], [0.622874, 0.859578, 7.659702], [2.033892, 2.960504, 23.313565], [0.570199, 1.352982, 21.421589], [3.508141, 4.188322, 21.065305], [2.043278, 2.558129, 19.196083], [2.048492, 5.401116, 18.82712], [3.5169, 3.76197, 16.96694], [2.056148, 1.318499, 16.596095], [2.05747, 4.965858, 14.738211], [0.597167, 2.523273, 14.368998], [2.063499, 0.882102, 12.509623], [2.070983, 3.727522, 12.135652], [0.60421, 2.091009, 10.265171], [3.544298, 4.929195, 9.906142], [2.071354, 3.307634, 8.026399], [6.435598, 5.430534, 23.648669], [6.431205, 1.721284, 25.551263], [4.959817, 4.23538, 25.872188], [3.486756, 2.96631, 27.976707], [6.434926, 5.760216, 27.963027], [4.964846, 4.245016, 30.087581], [3.474507, 1.736562, 30.398904], [6.48263, 4.511932, 0.979613], [5.030114, 1.979648, 1.333328], [3.54192, 0.386343, 3.426325], [6.547301, 3.265077, 3.39216], [5.024832, 2.024173, 5.449559], [6.475888, 4.532202, 5.839702], [3.537544, 0.848049, 7.681765], [4.970112, 2.961186, 23.312002], [3.503827, 1.353454, 21.422472], [6.4434, 4.189151, 21.065971], [4.978092, 2.557889, 19.196169], [4.983047, 5.401458, 18.826612], [6.452824, 3.760514, 16.96656], [4.990682, 1.319239, 16.59534], [4.993138, 4.964477, 14.737953], [3.531807, 2.523693, 14.36495], [4.999948, 0.880644, 12.50941], [5.006693, 3.729115, 12.133768], [3.539959, 2.088304, 10.278009], [6.486162, 4.929121, 9.90831], [5.018393, 3.299022, 8.048328], [0.563076, 5.431581, 23.650753], [0.56232, 1.719971, 25.565786], [-0.908273, 4.230349, 25.867458], [6.430987, 2.968392, 27.970492], [0.559843, 5.760405, 27.956932], [-0.90195, 4.270774, 30.111123], [6.441037, 1.740327, 30.375355], [0.621302, 4.512598, 1.027696], [7.936816, 1.990531, 1.336334], [6.487104, 0.419711, 3.429878], [0.617226, 3.206901, 3.391677], [7.935441, 2.03363, 5.444873], [0.610753, 4.531098, 5.77817], [6.497242, 0.85522, 7.701241], [7.907273, 2.960693, 23.310438], [6.438963, 1.353158, 21.422192], [0.574182, 4.18885, 21.066963], [7.912854, 2.557374, 19.197421], [-0.887068, 5.400889, 18.827181], [0.582373, 3.761414, 16.968957], [7.926183, 1.318355, 16.596768], [-0.877802, 4.965503, 14.739349], [6.467436, 2.522551, 14.364136], [7.940234, 0.881007, 12.508801], [-0.859866, 3.72566, 12.138385], [6.480523, 2.088253, 10.283801], [0.610564, 4.932514, 9.910141], [-0.845649, 3.318513, 8.02298]]}, "relaxed_by_dft_angstrom": {"symbols": ["Ti", "Ti", "Ti", "Ti", "Ti", "Ti", "Ti", "Ti", "Ti", "Ti", "Ti", "Ti", "Ti", "Ti", "Ti", "Ti", "Ti", "Ti", "Ti", "Ti", "Ti", "Ti", "Ti", "Ti", "Ti", "Ti", "Ti", "Ti", "Ti", "Ti", "Ti", "Ti", "Ti", "Ti", "Ti", "Ti", "Ti", "Ti", "Ti", "Ti", "Ti", "Ti", "Ti", "Ti", "Ti", "Ti", "Ti", "Ti", "Ti", "Ti", "Ti", "Ti", "Ti", "Ti", "Ti", "Ti", "Ti", "Ti", "Ti", "Ti", "Ti", "Ti", "Ti", "Ti", "Ti", "Ti", "Ga", "Ti", "Ti", "Ti", "Ti", "Ti", "Ti", "Ti", "Ti", "Ti", "Ti", "Ti", "Ti", "Ti", "Ti", "Ti", "Ti", "Ti"], "cell": [[8.8053, 0.0, 0.0], [-1.46755, 5.287906, 0.0], [-0.073378, 0.969449, 31.313173]], "positions": [[3.499918, 5.420144, 23.646559], [3.505103, 1.715108, 25.555878], [2.036627, 4.222142, 25.872093], [0.560735, 2.954314, 27.99521], [3.490984, 5.754836, 27.984205], [2.001694, 4.257637, 30.105623], [0.569321, 1.724818, 30.397737], [3.594998, 4.513255, 0.944039], [2.113964, 1.977394, 1.325796], [0.649664, 0.530202, 3.415104], [3.51902, 3.278196, 3.382531], [2.112586, 2.024196, 5.442355], [3.580054, 4.547326, 5.856479], [0.631787, 0.855284, 7.675875], [2.03691, 2.950229, 23.311577], [0.572535, 1.341886, 21.42156], [3.513032, 4.179324, 21.065213], [2.044999, 2.550407, 19.19888], [2.050239, 5.39444, 18.830397], [3.518771, 3.756783, 16.970745], [2.057695, 1.314201, 16.598193], [2.058894, 4.96453, 14.739947], [0.595124, 2.52118, 14.372495], [2.064937, 0.884828, 12.515949], [2.066548, 3.72526, 12.13927], [0.599366, 2.089739, 10.269829], [3.542654, 4.939234, 9.899053], [2.060927, 3.321715, 8.029913], [6.441214, 5.421084, 23.650109], [6.434273, 1.712809, 25.550067], [4.962602, 4.222615, 25.880098], [3.488207, 2.958199, 27.981705], [6.432067, 5.750938, 27.969268], [4.960726, 4.243091, 30.09009], [3.465569, 1.725867, 30.385698], [6.467288, 4.501212, 0.957772], [5.030797, 1.97776, 1.320804], [3.543725, 0.44042, 3.431769], [6.568788, 3.281446, 3.388327], [5.032127, 2.040201, 5.447365], [6.460799, 4.538147, 5.853395], [3.5212, 0.845164, 7.679614], [4.973678, 2.953675, 23.31562], [3.508607, 1.343408, 21.425465], [6.445951, 4.179362, 21.067051], [4.981847, 2.54955, 19.197583], [4.987143, 5.393924, 18.829597], [6.453877, 3.756127, 16.966854], [4.991939, 1.314435, 16.598785], [4.993825, 4.963391, 14.739978], [3.532397, 2.522479, 14.370225], [4.99284, 0.881943, 12.505856], [5.002259, 3.729172, 12.13779], [3.535151, 2.100566, 10.269703], [6.474808, 4.928537, 9.906174], [5.006164, 3.302898, 8.040481], [0.56544, 5.420906, 23.655742], [0.563916, 1.717554, 25.562262], [-0.910165, 4.223741, 25.870078], [6.434721, 2.956773, 27.971882], [0.559187, 5.746833, 27.949106], [-0.890291, 4.256304, 30.106853], [6.432949, 1.736219, 30.356281], [0.61729, 4.535396, 1.079048], [7.940334, 1.972285, 1.315421], [6.483894, 0.424028, 3.420271], [0.615157, 3.249877, 3.392818], [7.929451, 2.028495, 5.459186], [0.595758, 4.550195, 5.729693], [6.490573, 0.860984, 7.718149], [7.911147, 2.951355, 23.310492], [6.441426, 1.343417, 21.425784], [0.578019, 4.179321, 21.069216], [7.916016, 2.549913, 19.199435], [-0.884231, 5.393252, 18.827766], [0.585879, 3.756666, 16.970335], [7.927171, 1.31489, 16.598731], [-0.878578, 4.961931, 14.741676], [6.464973, 2.519519, 14.363408], [7.939856, 0.882805, 12.507474], [-0.860989, 3.72795, 12.14019], [6.47855, 2.095561, 10.288195], [0.610259, 4.93276, 9.927132], [-0.842181, 3.327892, 8.031602]]}}, {"cell": "(10-11) twin boundary with one Ga", "site": "in place of one Ti, 0.0 Å from site 6, with like sites only 2.94 Å apart, 12 neighbours at 2.79–2.92 Å and the next at 4.13", "energy_from_the_grain_eV": -0.088, "k_mesh": [4, 6, 1], "energy_eV": -211653.26820278203, "stress_GPa": [[2.1278, -0.0082, -0.1068], [-0.0082, 0.0159, 0.3116], [-0.1068, 0.3116, -0.1347]], "total_site_moment_bohr_magnetons": 0.0, "start_made_by": "relaxation in the learned potential PET-MAD", "start_angstrom": {"symbols": ["Ti", "Ti", "Ti", "Ti", "Ti", "Ti", "Ti", "Ti", "Ti", "Ti", "Ti", "Ti", "Ti", "Ti", "Ti", "Ti", "Ti", "Ti", "Ti", "Ti", "Ti", "Ti", "Ti", "Ti", "Ti", "Ti", "Ti", "Ti", "Ti", "Ti", "Ti", "Ti", "Ti", "Ti", "Ti", "Ti", "Ti", "Ti", "Ti", "Ti", "Ti", "Ti", "Ti", "Ti", "Ti", "Ti", "Ti", "Ti", "Ti", "Ti", "Ti", "Ti", "Ti", "Ti", "Ti", "Ti", "Ti", "Ti", "Ti", "Ti", "Ti", "Ti", "Ti", "Ti", "Ti", "Ti", "Ti", "Ga", "Ti", "Ti", "Ti", "Ti", "Ti", "Ti", "Ti", "Ti", "Ti", "Ti", "Ti", "Ti", "Ti", "Ti", "Ti", "Ti"], "cell": [[8.8053, 0.0, 0.0], [-1.46755, 5.287906, 0.0], [-0.073378, 0.969449, 31.313173]], "positions": [[3.4975, 5.424446, 23.643139], [3.497083, 1.711067, 25.557359], [2.025706, 4.221071, 25.864972], [0.555706, 2.961428, 27.978046], [3.493753, 5.748728, 27.958575], [2.02143, 4.256379, 30.10989], [0.554988, 1.729348, 30.376583], [3.566279, 4.507883, 1.031442], [2.083223, 1.985758, 1.330397], [0.589769, 0.479218, 3.468645], [3.553836, 3.263951, 3.424695], [2.066838, 1.989473, 5.515011], [3.532655, 4.479401, 5.851088], [0.632073, 0.836221, 7.628463], [2.035978, 2.953216, 23.307371], [0.569247, 1.348665, 21.416791], [3.508407, 4.183645, 21.059633], [2.043162, 2.555785, 19.187279], [2.049557, 5.398768, 18.817953], [3.519394, 3.761295, 16.957449], [2.057579, 1.319611, 16.585477], [2.059224, 4.966757, 14.730178], [0.597744, 2.526609, 14.355388], [2.065955, 0.883268, 12.50395], [2.072391, 3.733482, 12.12268], [0.603522, 2.09272, 10.256186], [3.562605, 4.945277, 9.920974], [2.103045, 3.307031, 8.083793], [6.432192, 5.423504, 23.643512], [6.432601, 1.710993, 25.553029], [4.960009, 4.221018, 25.864966], [3.488126, 2.959698, 27.988017], [6.426941, 5.750491, 27.956786], [4.959798, 4.251736, 30.111507], [3.491202, 1.730298, 30.392818], [6.49512, 4.526564, 1.021035], [5.032778, 1.974847, 1.330571], [3.555843, 0.457482, 3.463436], [6.519001, 3.298373, 3.411135], [5.040871, 2.002534, 5.513968], [6.520932, 4.518805, 5.807321], [3.558295, 0.851745, 7.689249], [4.96876, 2.953512, 23.306281], [3.503566, 1.34835, 21.413665], [6.443643, 4.184253, 21.060261], [4.978341, 2.555434, 19.187669], [4.983887, 5.398894, 18.819836], [6.454799, 3.761169, 16.959813], [4.993311, 1.31898, 16.585116], [4.999993, 4.967348, 14.729278], [3.53439, 2.527699, 14.352192], [5.012462, 0.884768, 12.511426], [5.018032, 3.73311, 12.126119], [3.549281, 2.082435, 10.294779], [6.490861, 4.954756, 9.869585], [5.012415, 3.320686, 8.059334], [0.563766, 5.423218, 23.643527], [0.56168, 1.71251, 25.550323], [-0.909459, 4.222432, 25.867749], [6.419691, 2.95802, 27.981127], [0.561817, 5.752361, 27.957492], [-0.914514, 4.257687, 30.087579], [6.419704, 1.721329, 30.382966], [0.618057, 4.517565, 1.017079], [7.961792, 1.998988, 1.286086], [6.526768, 0.46751, 3.483044], [0.578681, 3.287583, 3.407043], [7.948144, 2.022671, 5.48272], [0.625245, 4.4675, 5.86232], [6.466307, 0.861527, 7.640646], [7.903994, 2.954053, 23.306945], [6.438547, 1.348284, 21.415305], [0.57419, 4.184032, 21.060344], [7.913853, 2.555422, 19.19065], [-0.885101, 5.39873, 18.821714], [0.582405, 3.762042, 16.958001], [7.929528, 1.318338, 16.591809], [-0.878315, 4.968884, 14.726715], [6.474685, 2.524816, 14.360144], [7.936968, 0.886569, 12.486549], [-0.861155, 3.733877, 12.122913], [6.486453, 2.106266, 10.24766], [0.595763, 4.933958, 9.894357], [-0.861106, 3.317698, 8.009057]]}, "relaxed_by_dft_angstrom": {"symbols": ["Ti", "Ti", "Ti", "Ti", "Ti", "Ti", "Ti", "Ti", "Ti", "Ti", "Ti", "Ti", "Ti", "Ti", "Ti", "Ti", "Ti", "Ti", "Ti", "Ti", "Ti", "Ti", "Ti", "Ti", "Ti", "Ti", "Ti", "Ti", "Ti", "Ti", "Ti", "Ti", "Ti", "Ti", "Ti", "Ti", "Ti", "Ti", "Ti", "Ti", "Ti", "Ti", "Ti", "Ti", "Ti", "Ti", "Ti", "Ti", "Ti", "Ti", "Ti", "Ti", "Ti", "Ti", "Ti", "Ti", "Ti", "Ti", "Ti", "Ti", "Ti", "Ti", "Ti", "Ti", "Ti", "Ti", "Ti", "Ga", "Ti", "Ti", "Ti", "Ti", "Ti", "Ti", "Ti", "Ti", "Ti", "Ti", "Ti", "Ti", "Ti", "Ti", "Ti", "Ti"], "cell": [[8.8053, 0.0, 0.0], [-1.46755, 5.287906, 0.0], [-0.073378, 0.969449, 31.313173]], "positions": [[3.50056, 5.415699, 23.64148], [3.502109, 1.706418, 25.550096], [2.030078, 4.213553, 25.861403], [0.563456, 2.957373, 27.976374], [3.492854, 5.746605, 27.952416], [2.018557, 4.265574, 30.106641], [0.554282, 1.736454, 30.372194], [3.567141, 4.530496, 1.020371], [2.092224, 2.016955, 1.313373], [0.57807, 0.521443, 3.414157], [3.558274, 3.289444, 3.418467], [2.052432, 1.956092, 5.513674], [3.516693, 4.456237, 5.845225], [0.620357, 0.833246, 7.647665], [2.039774, 2.945017, 23.303715], [0.572032, 1.338516, 21.417859], [3.513213, 4.176197, 21.059457], [2.046174, 2.549248, 19.193138], [2.051672, 5.392867, 18.8222], [3.521253, 3.75816, 16.962434], [2.058774, 1.318086, 16.594853], [2.054555, 4.966801, 14.735772], [0.596312, 2.526437, 14.363921], [2.05894, 0.889978, 12.499545], [2.06749, 3.742879, 12.126536], [0.600577, 2.094684, 10.272357], [3.545199, 4.944253, 9.936982], [2.113158, 3.297493, 8.08604], [6.436549, 5.414694, 23.643038], [6.434081, 1.708307, 25.545774], [4.962524, 4.216682, 25.862446], [3.493275, 2.95797, 27.97985], [6.424995, 5.750472, 27.94456], [4.963436, 4.257377, 30.103736], [3.485973, 1.738398, 30.379186], [6.493027, 4.536426, 1.00854], [5.02317, 1.997726, 1.309053], [3.564953, 0.486868, 3.452684], [6.519622, 3.305586, 3.40333], [5.073136, 2.002943, 5.530078], [6.521154, 4.532442, 5.773593], [3.562792, 0.840988, 7.70302], [4.972497, 2.946606, 23.304351], [3.507962, 1.339243, 21.415386], [6.447442, 4.17562, 21.059424], [4.98049, 2.548515, 19.190319], [4.986706, 5.393772, 18.823001], [6.45589, 3.757323, 16.967611], [4.993027, 1.316166, 16.589116], [4.996839, 4.967338, 14.736184], [3.5292, 2.527234, 14.358633], [5.012097, 0.889471, 12.521543], [5.009303, 3.73289, 12.131101], [3.533349, 2.085205, 10.303013], [6.49093, 4.94625, 9.91134], [5.001135, 3.313359, 8.095647], [0.567652, 5.414699, 23.644132], [0.565648, 1.706952, 25.54655], [-0.905966, 4.214911, 25.867091], [6.425404, 2.958425, 27.974923], [0.563412, 5.748703, 27.945065], [-0.910471, 4.273558, 30.074375], [6.423691, 1.72948, 30.365738], [0.621649, 4.54371, 1.020835], [7.961542, 2.011742, 1.247872], [6.51877, 0.497426, 3.453358], [0.586593, 3.321649, 3.408366], [7.950435, 2.015806, 5.469418], [0.636333, 4.427042, 5.887992], [6.47122, 0.835916, 7.661279], [7.909348, 2.946094, 23.305531], [6.442711, 1.339217, 21.417253], [0.577952, 4.175881, 21.061112], [7.918014, 2.548989, 19.193326], [-0.88237, 5.393214, 18.82392], [0.584218, 3.759019, 16.964104], [7.928595, 1.31587, 16.595554], [-0.873411, 4.970522, 14.73828], [6.47121, 2.529494, 14.369409], [7.930891, 0.887863, 12.511606], [-0.864899, 3.734384, 12.139358], [6.481033, 2.105593, 10.267127], [0.590793, 4.927184, 9.888768], [-0.897272, 3.298434, 8.011733]]}}, {"cell": "(10-11) twin boundary with one Ga", "site": "in place of one Ti, 0.0 Å from site 8, with like sites only 2.86 Å apart, 12 neighbours at 2.81–2.90 Å and the next at 4.16", "energy_from_the_grain_eV": -0.063, "k_mesh": [4, 6, 1], "energy_eV": -211653.2431377213, "stress_GPa": [[2.1216, -0.0293, -0.1114], [-0.0293, 0.0254, 0.2685], [-0.1114, 0.2685, -0.1453]], "total_site_moment_bohr_magnetons": 0.0, "start_made_by": "relaxation in the learned potential PET-MAD", "start_angstrom": {"symbols": ["Ti", "Ti", "Ti", "Ti", "Ti", "Ti", "Ti", "Ti", "Ti", "Ti", "Ti", "Ti", "Ti", "Ti", "Ti", "Ti", "Ti", "Ti", "Ti", "Ti", "Ti", "Ti", "Ti", "Ti", "Ti", "Ti", "Ti", "Ti", "Ti", "Ti", "Ti", "Ti", "Ti", "Ti", "Ti", "Ti", "Ti", "Ti", "Ti", "Ti", "Ti", "Ti", "Ti", "Ti", "Ti", "Ti", "Ti", "Ti", "Ti", "Ti", "Ti", "Ti", "Ti", "Ti", "Ti", "Ti", "Ti", "Ti", "Ti", "Ti", "Ti", "Ti", "Ti", "Ti", "Ti", "Ti", "Ti", "Ti", "Ti", "Ti", "Ti", "Ga", "Ti", "Ti", "Ti", "Ti", "Ti", "Ti", "Ti", "Ti", "Ti", "Ti", "Ti", "Ti"], "cell": [[8.8053, 0.0, 0.0], [-1.46755, 5.287906, 0.0], [-0.073378, 0.969449, 31.313173]], "positions": [[3.552736, 5.414616, 23.626424], [3.503176, 1.719201, 25.496906], [2.029605, 4.231213, 25.822603], [0.55658, 2.961838, 27.935112], [3.500149, 5.751413, 27.921347], [2.028096, 4.258692, 30.059966], [0.559604, 1.731318, 30.339853], [3.564569, 4.526234, 0.986064], [2.095771, 1.994661, 1.26376], [0.628933, 0.503663, 3.413391], [3.55652, 3.295386, 3.384637], [2.090395, 2.035099, 5.501386], [3.553243, 4.543834, 5.813506], [0.617197, 0.836993, 7.7222], [2.037279, 2.980286, 23.261028], [0.547706, 1.367165, 21.392407], [3.509238, 4.231012, 21.039851], [2.036297, 2.539243, 19.227733], [2.027793, 5.384089, 18.802325], [3.533169, 3.742844, 17.00663], [2.047811, 1.311682, 16.606016], [2.055609, 4.944179, 14.779598], [0.586851, 2.504112, 14.39194], [2.063888, 0.862596, 12.548072], [2.071221, 3.709706, 12.173388], [0.603863, 2.077877, 10.307559], [3.546387, 4.913698, 9.950088], [2.080423, 3.305079, 8.061222], [6.391237, 5.402763, 23.603086], [6.439011, 1.718785, 25.55395], [4.969975, 4.234016, 25.818588], [3.496403, 2.960231, 27.942212], [6.436368, 5.757782, 27.932194], [4.960753, 4.263564, 30.066652], [3.495885, 1.729078, 30.342931], [6.502103, 4.525965, 0.983852], [5.029947, 1.994539, 1.267494], [3.561965, 0.503216, 3.412383], [6.492514, 3.296869, 3.38473], [5.024767, 2.035125, 5.49926], [6.488763, 4.543592, 5.815377], [3.552551, 0.835793, 7.723044], [4.999691, 2.929546, 23.288603], [3.527506, 1.386435, 21.38429], [6.404885, 4.18011, 21.076391], [4.958637, 2.551955, 19.271053], [4.986167, 5.380305, 18.88103], [6.441906, 3.723259, 17.031665], [4.994421, 1.300702, 16.6387], [4.990982, 4.943833, 14.778319], [3.531515, 2.50582, 14.399088], [5.000386, 0.863668, 12.54672], [5.008335, 3.706986, 12.175909], [3.539969, 2.077039, 10.306788], [6.479957, 4.913823, 9.947206], [5.013966, 3.305046, 8.058125], [0.573964, 5.44506, 23.598046], [0.561837, 1.720218, 25.488407], [-0.903797, 4.231012, 25.818024], [6.430267, 2.970288, 27.959469], [0.563079, 5.756056, 27.918228], [-0.904866, 4.2621, 30.067396], [6.42726, 1.73275, 30.354184], [0.629911, 4.527002, 0.984479], [7.968732, 1.994896, 1.268969], [6.496856, 0.50337, 3.412329], [0.62341, 3.29644, 3.383876], [7.960255, 2.03519, 5.498919], [0.618249, 4.543804, 5.814488], [6.486259, 0.836351, 7.72072], [7.882885, 2.983655, 23.254727], [6.454875, 1.354539, 21.421014], [0.586761, 4.223064, 21.048589], [7.930169, 2.528636, 19.258796], [-0.88499, 5.372797, 18.830146], [0.564673, 3.732726, 16.98234], [7.916616, 1.287715, 16.645914], [-0.887059, 4.944627, 14.775304], [6.466443, 2.50287, 14.415196], [7.928991, 0.865049, 12.540657], [-0.869669, 3.708201, 12.173779], [6.474327, 2.0782, 10.301383], [0.609436, 4.914303, 9.949506], [-0.855067, 3.305356, 8.058433]]}, "relaxed_by_dft_angstrom": {"symbols": ["Ti", "Ti", "Ti", "Ti", "Ti", "Ti", "Ti", "Ti", "Ti", "Ti", "Ti", "Ti", "Ti", "Ti", "Ti", "Ti", "Ti", "Ti", "Ti", "Ti", "Ti", "Ti", "Ti", "Ti", "Ti", "Ti", "Ti", "Ti", "Ti", "Ti", "Ti", "Ti", "Ti", "Ti", "Ti", "Ti", "Ti", "Ti", "Ti", "Ti", "Ti", "Ti", "Ti", "Ti", "Ti", "Ti", "Ti", "Ti", "Ti", "Ti", "Ti", "Ti", "Ti", "Ti", "Ti", "Ti", "Ti", "Ti", "Ti", "Ti", "Ti", "Ti", "Ti", "Ti", "Ti", "Ti", "Ti", "Ti", "Ti", "Ti", "Ti", "Ga", "Ti", "Ti", "Ti", "Ti", "Ti", "Ti", "Ti", "Ti", "Ti", "Ti", "Ti", "Ti"], "cell": [[8.8053, 0.0, 0.0], [-1.46755, 5.287906, 0.0], [-0.073378, 0.969449, 31.313173]], "positions": [[3.5551, 5.335765, 23.588004], [3.521022, 1.710418, 25.488985], [2.04303, 4.222197, 25.840751], [0.554193, 2.959789, 27.946858], [3.496153, 5.738289, 27.957626], [2.017428, 4.261606, 30.064798], [0.553156, 1.726672, 30.347223], [3.559296, 4.529868, 0.983647], [2.086669, 2.003522, 1.26457], [0.619624, 0.516487, 3.416567], [3.551714, 3.307544, 3.382442], [2.081177, 2.050678, 5.501214], [3.546831, 4.556993, 5.811984], [0.613148, 0.850619, 7.722183], [1.994445, 2.941434, 23.283775], [0.535975, 1.29808, 21.360238], [3.504007, 4.288354, 20.939494], [2.024439, 2.540776, 19.211504], [1.979331, 5.381844, 18.822538], [3.536535, 3.763469, 17.042707], [2.083695, 1.305625, 16.598381], [2.058918, 4.935645, 14.770131], [0.577599, 2.506241, 14.375558], [2.070979, 0.8687, 12.546328], [2.078089, 3.715598, 12.164753], [0.599638, 2.090635, 10.308405], [3.543341, 4.925697, 9.949082], [2.07481, 3.320359, 8.061022], [6.406299, 5.443152, 23.618556], [6.415813, 1.668988, 25.5888], [4.970036, 4.194525, 25.863296], [3.492738, 2.939214, 27.941291], [6.44606, 5.739642, 27.924548], [4.964477, 4.258405, 30.066568], [3.483103, 1.732104, 30.348512], [6.496618, 4.529384, 0.991026], [5.022705, 1.998924, 1.267392], [3.552351, 0.516518, 3.41863], [6.487189, 3.308172, 3.387537], [5.019068, 2.050286, 5.498025], [6.481578, 4.558491, 5.818277], [3.545639, 0.849592, 7.715908], [5.084454, 2.871315, 23.364047], [3.554117, 1.452614, 21.419673], [6.318791, 4.137, 21.127907], [4.978845, 2.510381, 19.241188], [5.073086, 5.375593, 18.888821], [6.440234, 3.723485, 16.991322], [4.988807, 1.299889, 16.607612], [5.001338, 4.939507, 14.763833], [3.532766, 2.50702, 14.417023], [4.996331, 0.873964, 12.545619], [4.995348, 3.713837, 12.166021], [3.537021, 2.085545, 10.296688], [6.476913, 4.926574, 9.93737], [5.00651, 3.319295, 8.057261], [0.581931, 5.42592, 23.626382], [0.577747, 1.706322, 25.524398], [-0.921276, 4.192954, 25.794329], [6.441097, 2.954842, 27.965504], [0.547755, 5.74495, 27.90455], [-0.905783, 4.259857, 30.081393], [6.428751, 1.728088, 30.359511], [0.626278, 4.535416, 0.992194], [7.962262, 1.999479, 1.272868], [6.486794, 0.515587, 3.413952], [0.618811, 3.307763, 3.385743], [7.951952, 2.050277, 5.496731], [0.609822, 4.557862, 5.815077], [6.476182, 0.850296, 7.719817], [7.908561, 2.995504, 23.191237], [6.451155, 1.337014, 21.426359], [0.660517, 4.217668, 21.077307], [7.931177, 2.578045, 19.284034], [-0.876581, 5.387382, 18.75559], [0.589688, 3.716361, 16.960942], [7.906432, 1.289952, 16.652057], [-0.884045, 4.954747, 14.784594], [6.481832, 2.50442, 14.38988], [7.930346, 0.865599, 12.527328], [-0.869163, 3.717342, 12.176675], [6.473116, 2.090218, 10.302807], [0.600494, 4.926459, 9.947256], [-0.859946, 3.317205, 8.055934]]}}, {"cell": "clean Σ7(0001) twist boundary", "k_mesh": [5, 5, 1], "energy_eV": -210364.32520815844, "stress_GPa": [[0.4088, 0.0046, 0.0438], [0.0046, 0.4026, -0.0083], [0.0438, -0.0083, -0.0734]], "total_site_moment_bohr_magnetons": 0.0, "start_made_by": "relaxation in the learned potential PET-MAD", "start_angstrom": {"symbols": ["Ti", "Ti", "Ti", "Ti", "Ti", "Ti", "Ti", "Ti", "Ti", "Ti", "Ti", "Ti", "Ti", "Ti", "Ti", "Ti", "Ti", "Ti", "Ti", "Ti", "Ti", "Ti", "Ti", "Ti", "Ti", "Ti", "Ti", "Ti", "Ti", "Ti", "Ti", "Ti", "Ti", "Ti", "Ti", "Ti", "Ti", "Ti", "Ti", "Ti", "Ti", "Ti", "Ti", "Ti", "Ti", "Ti", "Ti", "Ti", "Ti", "Ti", "Ti", "Ti", "Ti", "Ti", "Ti", "Ti", "Ti", "Ti", "Ti", "Ti", "Ti", "Ti", "Ti", "Ti", "Ti", "Ti", "Ti", "Ti", "Ti", "Ti", "Ti", "Ti", "Ti", "Ti", "Ti", "Ti", "Ti", "Ti", "Ti", "Ti", "Ti", "Ti", "Ti", "Ti"], "cell": [[7.33775, 2.541871, 0.0], [1.46755, 7.625613, 0.0], [-0.807153, 4.109358, 27.962689]], "positions": [[0.026623, 4.550749, 22.176398], [5.825414, 6.242931, 24.492771], [1.443164, 7.153359, 22.154396], [-0.039264, 6.23098, 24.472934], [2.839313, 9.519885, 22.172895], [1.373653, 8.772107, 24.494245], [2.772875, 4.527202, 22.146873], [2.87773, 11.276286, 24.491378], [4.385766, 6.988224, 22.151148], [2.867953, 6.221687, 24.470263], [5.801226, 9.612466, 22.259482], [4.328165, 8.735731, 24.47146], [7.204472, 12.22364, 22.175711], [5.783534, 11.327519, 24.471704], [-0.05712, 4.52746, 26.816563], [8.087363, 9.731562, 1.180415], [1.414667, 7.071048, 26.822029], [0.752149, 2.10999, 1.174958], [2.874695, 9.606024, 26.821847], [2.220345, 4.650887, 1.187647], [4.339095, 12.153985, 26.8162], [3.68633, 7.198532, 1.180938], [4.343913, 7.060491, 26.81604], [3.691148, 2.105037, 1.180778], [5.809898, 9.608135, 26.809331], [5.155548, 4.652999, 1.175131], [7.278094, 12.149033, 26.82202], [6.615577, 7.187975, 1.174949], [2.20483, 8.016091, 3.504207], [8.003621, 9.708273, 5.82058], [2.246709, 2.931503, 3.525274], [0.825771, 2.035382, 5.821267], [3.702078, 5.523291, 3.525518], [2.229017, 4.646557, 5.737496], [5.16229, 8.037336, 3.526715], [3.644477, 7.270799, 5.84583], [5.152513, 2.982736, 3.5056], [5.257368, 9.73182, 5.850105], [6.65659, 5.486916, 3.502733], [5.19093, 4.739137, 5.824083], [8.069507, 8.028043, 3.524044], [6.587079, 7.105664, 5.842582], [1.187914, 5.883676, 19.805427], [6.852117, 8.249996, 17.506863], [4.00826, 4.930708, 19.802612], [2.271343, 4.645324, 17.484077], [0.864103, 8.848567, 19.831449], [6.462654, 11.196822, 17.506618], [3.422934, 7.851151, 19.801925], [1.804136, 7.528878, 17.486944], [6.150036, 6.64869, 19.827175], [4.536603, 6.490963, 17.485551], [3.073543, 10.793614, 19.823926], [-0.062819, 2.831692, 17.508059], [5.809677, 9.610839, 19.71884], [4.107738, 9.386911, 17.505388], [1.18703, 5.976793, 15.156475], [6.843214, 8.282229, 12.840503], [3.912207, 4.888755, 15.156302], [2.230226, 4.648986, 12.827987], [8.110665, 11.428146, 15.162122], [6.428339, 11.178031, 12.840684], [3.492051, 7.798444, 15.161759], [1.814521, 7.558761, 12.834696], [6.215722, 6.700261, 15.162282], [4.538192, 6.460579, 12.835219], [1.601905, 3.080992, 15.156294], [-0.080422, 2.830876, 12.834856], [5.800017, 9.610037, 15.168991], [4.118037, 9.370268, 12.840676], [1.178126, 6.009026, 10.490115], [6.842329, 8.375347, 8.191551], [3.922505, 4.872112, 10.49159], [2.220566, 4.648183, 8.278138], [8.093062, 11.42733, 10.488919], [4.9567, 3.465408, 8.173052], [3.493641, 7.768059, 10.511427], [1.880207, 7.610332, 8.169803], [6.226108, 6.730145, 10.510034], [4.607309, 6.407872, 8.195053], [1.567589, 3.0622, 10.49036], [7.16614, 5.410455, 8.165529], [5.7589, 9.613698, 10.512901], [4.021983, 9.328314, 8.194366]]}, "relaxed_by_dft_angstrom": {"symbols": ["Ti", "Ti", "Ti", "Ti", "Ti", "Ti", "Ti", "Ti", "Ti", "Ti", "Ti", "Ti", "Ti", "Ti", "Ti", "Ti", "Ti", "Ti", "Ti", "Ti", "Ti", "Ti", "Ti", "Ti", "Ti", "Ti", "Ti", "Ti", "Ti", "Ti", "Ti", "Ti", "Ti", "Ti", "Ti", "Ti", "Ti", "Ti", "Ti", "Ti", "Ti", "Ti", "Ti", "Ti", "Ti", "Ti", "Ti", "Ti", "Ti", "Ti", "Ti", "Ti", "Ti", "Ti", "Ti", "Ti", "Ti", "Ti", "Ti", "Ti", "Ti", "Ti", "Ti", "Ti", "Ti", "Ti", "Ti", "Ti", "Ti", "Ti", "Ti", "Ti", "Ti", "Ti", "Ti", "Ti", "Ti", "Ti", "Ti", "Ti", "Ti", "Ti", "Ti", "Ti"], "cell": [[7.33775, 2.541871, 0.0], [1.46755, 7.625613, 0.0], [-0.807153, 4.109358, 27.962689]], "positions": [[0.007538, 4.531087, 22.194856], [5.830472, 6.239214, 24.503041], [1.451933, 7.139139, 22.212168], [-0.025719, 6.205534, 24.46635], [2.840224, 9.545436, 22.193443], [1.378052, 8.770845, 24.504069], [2.784829, 4.533236, 22.210653], [2.882158, 11.272352, 24.502992], [4.376082, 6.989799, 22.211891], [2.869798, 6.218972, 24.490351], [5.806058, 9.609981, 22.290383], [4.308313, 8.737464, 24.465899], [7.233891, 12.211301, 22.194242], [5.804477, 11.345759, 24.466899], [-0.050602, 4.526741, 26.825124], [8.080845, 9.732282, 1.171854], [1.408092, 7.073894, 26.839852], [0.749481, 2.105907, 1.159146], [2.868053, 9.599207, 26.83786], [2.221505, 4.652288, 1.194995], [4.342495, 12.149384, 26.834923], [3.684075, 7.195319, 1.170644], [4.346168, 7.063703, 26.826334], [3.687748, 2.109639, 1.162055], [5.808738, 9.606734, 26.801983], [5.16219, 4.659815, 1.159118], [7.280762, 12.153115, 26.837832], [6.622151, 7.185128, 1.157126], [2.199771, 8.019809, 3.493937], [8.022705, 9.727936, 5.802122], [2.225766, 2.913264, 3.530079], [0.796352, 2.047722, 5.802736], [3.72193, 5.521559, 3.531079], [2.224185, 4.649041, 5.706595], [5.160445, 8.040051, 3.506627], [3.654161, 7.269223, 5.785087], [5.148085, 2.986671, 3.493986], [5.245414, 9.725786, 5.786325], [6.652191, 5.488178, 3.492909], [5.190019, 4.713587, 5.803535], [8.055962, 8.053489, 3.530628], [6.578311, 7.119883, 5.78481], [1.196551, 5.907739, 19.784879], [6.871194, 8.244237, 17.512423], [3.976363, 4.930169, 19.78408], [2.26679, 4.645786, 17.474254], [0.855242, 8.858607, 19.767669], [6.449977, 11.221532, 17.511423], [3.433357, 7.825809, 19.783466], [1.798564, 7.526868, 17.47533], [6.159613, 6.646559, 19.766432], [4.530526, 6.489388, 17.475281], [3.060123, 10.783664, 19.766154], [-0.06554, 2.829856, 17.487971], [5.804268, 9.610326, 19.68794], [4.085717, 9.368309, 17.511972], [1.190667, 5.967999, 15.140462], [6.839576, 8.291023, 12.856516], [3.911244, 4.893536, 15.140491], [2.229669, 4.650717, 12.820639], [8.1058, 11.425136, 15.143399], [6.421177, 11.177827, 12.858508], [3.485732, 7.800195, 15.153199], [1.815423, 7.554941, 12.844989], [6.21482, 6.704081, 15.151989], [4.544511, 6.458828, 12.843779], [1.609066, 3.081195, 15.13847], [-0.075557, 2.833887, 12.853579], [5.800575, 9.608305, 15.176339], [4.118999, 9.365486, 12.856487], [1.159049, 6.014785, 10.484555], [6.833692, 8.351283, 8.212099], [3.944527, 4.890713, 10.485006], [2.225975, 4.648697, 8.309038], [8.095783, 11.429166, 10.509007], [4.970121, 3.475358, 8.230824], [3.499718, 7.769634, 10.521697], [1.87063, 7.612464, 8.230546], [6.23168, 6.732154, 10.521648], [4.596886, 6.433213, 8.213512], [1.580266, 3.03749, 10.485555], [7.175001, 5.400415, 8.229309], [5.763454, 9.613237, 10.522724], [4.05388, 9.328853, 8.212898]]}}, {"cell": "Σ7(0001) twist boundary with one Ga", "site": "in place of one Ti, 0.1 Å from site 3, with like sites only 2.95 Å apart, 12 neighbours at 2.75–2.99 Å and the next at 4.04", "energy_from_the_grain_eV": -0.163, "k_mesh": [5, 5, 1], "energy_eV": -211651.52641308546, "stress_GPa": [[0.7443, 0.0707, -0.3285], [0.0707, 0.8228, 0.1016], [-0.3285, 0.1016, 0.0913]], "total_site_moment_bohr_magnetons": 0.0, "start_made_by": "relaxation in the learned potential PET-MAD", "start_angstrom": {"symbols": ["Ti", "Ti", "Ti", "Ti", "Ti", "Ti", "Ti", "Ti", "Ti", "Ti", "Ti", "Ti", "Ti", "Ti", "Ti", "Ti", "Ti", "Ti", "Ti", "Ti", "Ti", "Ti", "Ti", "Ti", "Ti", "Ti", "Ti", "Ti", "Ti", "Ti", "Ti", "Ti", "Ti", "Ti", "Ti", "Ti", "Ti", "Ti", "Ti", "Ti", "Ti", "Ti", "Ti", "Ti", "Ti", "Ti", "Ti", "Ti", "Ga", "Ti", "Ti", "Ti", "Ti", "Ti", "Ti", "Ti", "Ti", "Ti", "Ti", "Ti", "Ti", "Ti", "Ti", "Ti", "Ti", "Ti", "Ti", "Ti", "Ti", "Ti", "Ti", "Ti", "Ti", "Ti", "Ti", "Ti", "Ti", "Ti", "Ti", "Ti", "Ti", "Ti", "Ti", "Ti"], "cell": [[7.33775, 2.541871, 0.0], [1.46755, 7.625613, 0.0], [-0.807153, 4.109358, 27.962689]], "positions": [[0.076369, 4.482879, 22.123962], [5.918068, 6.204698, 24.48546], [1.578583, 7.09443, 22.162669], [0.086925, 6.152183, 24.454564], [2.965734, 9.51591, 22.232545], [1.462211, 8.71553, 24.469459], [2.875403, 4.432375, 22.275989], [2.949471, 11.233082, 24.513521], [4.470325, 6.980905, 22.210718], [2.95733, 6.199175, 24.469084], [5.980604, 9.583695, 22.308693], [4.405324, 8.712205, 24.448374], [7.326575, 12.202172, 22.173243], [5.906331, 11.314394, 24.473948], [0.02321, 4.495944, 26.824888], [8.140776, 9.708098, 1.16951], [1.48414, 7.040335, 26.830848], [0.81529, 2.083211, 1.160927], [2.947902, 9.561924, 26.839784], [2.288452, 4.62763, 1.192523], [4.420196, 12.120012, 26.837381], [3.748783, 7.16786, 1.173691], [4.42295, 7.030433, 26.823845], [3.750091, 2.085823, 1.163169], [5.888156, 9.57334, 26.799992], [5.227944, 4.631288, 1.160117], [7.365853, 12.123915, 26.833211], [6.685354, 7.159685, 1.153065], [2.248913, 7.997619, 3.49552], [8.057915, 9.694832, 5.78969], [2.274809, 2.891091, 3.533603], [0.825662, 2.036185, 5.812498], [3.779715, 5.502197, 3.540922], [2.274944, 4.626552, 5.711581], [5.208972, 8.023422, 3.510254], [3.690646, 7.259847, 5.789426], [5.193358, 2.962661, 3.505428], [5.280432, 9.704465, 5.818529], [6.69837, 5.462916, 3.490982], [5.239398, 4.689672, 5.823498], [8.11453, 8.026751, 3.525465], [6.63003, 7.110355, 5.765331], [1.117631, 5.916687, 19.726938], [6.806673, 8.318991, 17.49696], [3.840729, 4.970103, 19.818017], [2.174125, 4.628828, 17.491807], [0.758481, 8.921603, 19.707508], [6.350423, 11.26673, 17.554955], [3.365484, 7.822335, 19.825368], [1.742051, 7.589853, 17.501345], [6.106113, 6.734195, 19.711572], [4.40527, 6.541572, 17.526257], [2.964663, 10.775837, 19.783308], [-0.179668, 2.896288, 17.476891], [5.730631, 9.608605, 19.718489], [3.995165, 9.363684, 17.549144], [1.12839, 6.004136, 15.148552], [6.778998, 8.324049, 12.869298], [3.843524, 4.936447, 15.165477], [2.166149, 4.67761, 12.838332], [8.021842, 11.44991, 15.157481], [6.356482, 11.211431, 12.879062], [3.41064, 7.839442, 15.21469], [1.75152, 7.584906, 12.859322], [6.123345, 6.75163, 15.158312], [4.478029, 6.493159, 12.864392], [1.529131, 3.104209, 15.1542], [-0.143229, 2.866384, 12.867916], [5.714783, 9.66101, 15.193894], [4.052035, 9.393918, 12.873938], [1.105258, 6.046495, 10.491816], [6.786432, 8.364396, 8.207401], [3.889223, 4.918249, 10.501726], [2.179346, 4.676333, 8.318548], [8.050948, 11.455165, 10.521327], [4.924154, 3.499259, 8.27156], [3.448148, 7.794986, 10.536012], [1.840545, 7.643664, 8.228932], [6.183881, 6.756041, 10.529667], [4.563343, 6.442511, 8.23589], [1.532524, 3.068273, 10.501403], [7.146566, 5.414395, 8.225453], [5.714485, 9.633818, 10.543092], [4.022562, 9.355801, 8.230757]]}, "relaxed_by_dft_angstrom": {"symbols": ["Ti", "Ti", "Ti", "Ti", "Ti", "Ti", "Ti", "Ti", "Ti", "Ti", "Ti", "Ti", "Ti", "Ti", "Ti", "Ti", "Ti", "Ti", "Ti", "Ti", "Ti", "Ti", "Ti", "Ti", "Ti", "Ti", "Ti", "Ti", "Ti", "Ti", "Ti", "Ti", "Ti", "Ti", "Ti", "Ti", "Ti", "Ti", "Ti", "Ti", "Ti", "Ti", "Ti", "Ti", "Ti", "Ti", "Ti", "Ti", "Ga", "Ti", "Ti", "Ti", "Ti", "Ti", "Ti", "Ti", "Ti", "Ti", "Ti", "Ti", "Ti", "Ti", "Ti", "Ti", "Ti", "Ti", "Ti", "Ti", "Ti", "Ti", "Ti", "Ti", "Ti", "Ti", "Ti", "Ti", "Ti", "Ti", "Ti", "Ti", "Ti", "Ti", "Ti", "Ti"], "cell": [[7.33775, 2.541871, 0.0], [1.46755, 7.625613, 0.0], [-0.807153, 4.109358, 27.962689]], "positions": [[0.1102, 4.483236, 22.097624], [5.927665, 6.207525, 24.486565], [1.590607, 7.08021, 22.174196], [0.110707, 6.138384, 24.473862], [2.987793, 9.513166, 22.219961], [1.473905, 8.707324, 24.468617], [2.933458, 4.420811, 22.321243], [2.94373, 11.224602, 24.513798], [4.5095, 6.998427, 22.190003], [2.98802, 6.220429, 24.471937], [6.033397, 9.58528, 22.315257], [4.433531, 8.718812, 24.448737], [7.325105, 12.21422, 22.183811], [5.934314, 11.292061, 24.495835], [0.02922, 4.490542, 26.828675], [8.146524, 9.706373, 1.172565], [1.492748, 7.039852, 26.834602], [0.822627, 2.077693, 1.167565], [2.958357, 9.556863, 26.83962], [2.291019, 4.624344, 1.190952], [4.421494, 12.118803, 26.838979], [3.755975, 7.163526, 1.172428], [4.436255, 7.02918, 26.824679], [3.755279, 2.081805, 1.164271], [5.904814, 9.564552, 26.813542], [5.231554, 4.626691, 1.163227], [7.38198, 12.12538, 26.831498], [6.689458, 7.158382, 1.153725], [2.253555, 7.996837, 3.498651], [8.064299, 9.699196, 5.796886], [2.27983, 2.894447, 3.531654], [0.832108, 2.035907, 5.809763], [3.777532, 5.49925, 3.53741], [2.272637, 4.63047, 5.713166], [5.209543, 8.025254, 3.516317], [3.696691, 7.258622, 5.785087], [5.197674, 2.960873, 3.50608], [5.283576, 9.70835, 5.810682], [6.701661, 5.463145, 3.492786], [5.235468, 4.692594, 5.820854], [8.113848, 8.025613, 3.527322], [6.629161, 7.111388, 5.773113], [1.082019, 5.930437, 19.718518], [6.77186, 8.350741, 17.466031], [3.808233, 4.963614, 19.85585], [2.160041, 4.626641, 17.474171], [0.714089, 8.937197, 19.739796], [6.32588, 11.264573, 17.535492], [3.324644, 7.858984, 19.866586], [1.736312, 7.612517, 17.511072], [6.062431, 6.765992, 19.720404], [4.357319, 6.512792, 17.532094], [2.920793, 10.757884, 19.769517], [-0.18878, 2.906334, 17.465596], [5.699095, 9.624393, 19.731988], [4.012921, 9.353229, 17.532868], [1.124033, 6.001731, 15.151669], [6.775903, 8.316788, 12.864456], [3.839679, 4.929979, 15.160295], [2.165605, 4.676452, 12.837542], [8.016346, 11.441591, 15.14827], [6.356362, 11.211864, 12.85612], [3.408028, 7.829311, 15.201371], [1.749358, 7.581509, 12.865166], [6.110273, 6.747688, 15.167889], [4.476843, 6.494376, 12.864738], [1.524557, 3.095256, 15.150727], [-0.145929, 2.866752, 12.864675], [5.70756, 9.667504, 15.168059], [4.045473, 9.390119, 12.869169], [1.104753, 6.039031, 10.493529], [6.787603, 8.3661, 8.203098], [3.886778, 4.91416, 10.495909], [2.177847, 4.673823, 8.314015], [8.056723, 11.456775, 10.511231], [4.925274, 3.503135, 8.25687], [3.445341, 7.79221, 10.529669], [1.831512, 7.639072, 8.237951], [6.180345, 6.75222, 10.524039], [4.554148, 6.446539, 8.23166], [1.53144, 3.07035, 10.499825], [7.142055, 5.417437, 8.222988], [5.714969, 9.630096, 10.536075], [4.016315, 9.357018, 8.230381]]}}, {"cell": "Σ7(0001) twist boundary with one Ga", "site": "in place of one Ti, 0.0 Å from site 6, with like sites only 2.92 Å apart, 12 neighbours at 2.76–2.97 Å and the next at 4.14", "energy_from_the_grain_eV": -0.083, "k_mesh": [5, 5, 1], "energy_eV": -211651.44536176542, "stress_GPa": [[0.8401, 0.0207, 0.216], [0.0207, 0.6731, -0.072], [0.216, -0.072, 0.2021]], "total_site_moment_bohr_magnetons": 0.0, "start_made_by": "relaxation in the learned potential PET-MAD", "start_angstrom": {"symbols": ["Ti", "Ti", "Ti", "Ti", "Ti", "Ti", "Ti", "Ti", "Ti", "Ti", "Ti", "Ti", "Ti", "Ti", "Ti", "Ti", "Ti", "Ti", "Ti", "Ti", "Ti", "Ti", "Ti", "Ti", "Ti", "Ti", "Ti", "Ti", "Ti", "Ti", "Ti", "Ti", "Ti", "Ti", "Ti", "Ti", "Ti", "Ti", "Ti", "Ti", "Ti", "Ti", "Ti", "Ti", "Ti", "Ti", "Ti", "Ti", "Ti", "Ti", "Ti", "Ti", "Ti", "Ti", "Ti", "Ti", "Ti", "Ti", "Ti", "Ti", "Ti", "Ti", "Ti", "Ti", "Ti", "Ti", "Ti", "Ti", "Ti", "Ti", "Ti", "Ti", "Ti", "Ti", "Ti", "Ti", "Ti", "Ti", "Ti", "Ti", "Ti", "Ti", "Ga", "Ti"], "cell": [[7.33775, 2.541871, 0.0], [1.46755, 7.625613, 0.0], [-0.807153, 4.109358, 27.962689]], "positions": [[0.021882, 4.516183, 22.189057], [5.853326, 6.228041, 24.50644], [1.475122, 7.131937, 22.204851], [0.001924, 6.192745, 24.468203], [2.86264, 9.533607, 22.2006], [1.401597, 8.758797, 24.507873], [2.802934, 4.518844, 22.225698], [2.903953, 11.260414, 24.512363], [4.392166, 6.981749, 22.208324], [2.89355, 6.209011, 24.496025], [5.830081, 9.598442, 22.291749], [4.335875, 8.726637, 24.473471], [7.248655, 12.204125, 22.199067], [5.828361, 11.333452, 24.472773], [-0.016518, 4.509566, 26.832191], [8.122582, 9.715106, 1.181247], [1.444391, 7.056297, 26.844636], [0.800737, 2.087557, 1.173174], [2.906251, 9.582208, 26.846581], [2.271586, 4.630001, 1.203662], [4.377116, 12.132732, 26.844643], [3.728338, 7.173572, 1.184046], [4.380478, 7.04526, 26.834777], [3.733049, 2.090589, 1.182285], [5.846292, 9.58877, 26.808706], [5.211318, 4.634457, 1.173119], [7.317293, 12.136702, 26.845286], [6.664175, 7.163185, 1.162972], [2.249969, 7.990299, 3.510281], [8.064049, 9.666737, 5.807181], [2.279329, 2.882558, 3.545746], [0.849314, 2.021041, 5.841131], [3.794163, 5.499602, 3.545995], [2.310933, 4.616048, 5.709748], [5.21241, 8.025154, 3.522535], [3.721875, 7.251025, 5.788526], [5.192782, 2.952738, 3.523164], [5.308077, 9.679161, 5.895799], [6.705145, 5.451454, 3.49395], [5.270451, 4.667468, 5.840019], [8.128774, 8.022146, 3.529285], [6.678664, 7.097062, 5.753072], [1.175327, 5.918856, 19.774275], [6.839502, 8.265575, 17.504487], [3.962622, 4.944432, 19.785529], [2.235842, 4.659989, 17.475591], [0.84223, 8.868079, 19.759387], [6.422646, 11.235796, 17.506983], [3.420386, 7.83234, 19.783249], [1.777177, 7.546576, 17.468608], [6.150875, 6.664695, 19.756833], [4.504035, 6.500444, 17.470726], [3.044823, 10.793287, 19.776682], [-0.091812, 2.845891, 17.484371], [5.784219, 9.624041, 19.682539], [4.059162, 9.384152, 17.507485], [1.146394, 6.001489, 15.138536], [6.768503, 8.32791, 12.834018], [3.871539, 4.903371, 15.140666], [2.14994, 4.707601, 12.837676], [8.066006, 11.45823, 15.131964], [6.380298, 11.174907, 12.837643], [3.465697, 7.82368, 15.146735], [1.808879, 7.595752, 12.850551], [6.193543, 6.725612, 15.138913], [4.498936, 6.437876, 12.85805], [1.569399, 3.091446, 15.132062], [-0.112831, 2.860567, 12.828569], [5.764723, 9.63125, 15.126981], [4.10198, 9.408489, 12.833094], [1.105159, 6.086328, 10.491614], [6.711049, 8.358182, 8.222076], [3.841431, 4.894553, 10.498299], [2.115732, 4.727342, 8.297214], [8.101032, 11.428919, 10.519981], [4.906377, 3.473026, 8.308089], [3.490943, 7.776536, 10.524595], [1.853895, 7.671559, 8.229142], [6.128936, 6.740564, 10.51927], [4.531652, 6.394011, 8.232635], [1.562568, 3.13325, 10.498662], [7.135343, 5.419503, 8.237103], [5.74216, 9.635498, 10.545577], [4.031492, 9.410513, 8.278207]]}, "relaxed_by_dft_angstrom": {"symbols": ["Ti", "Ti", "Ti", "Ti", "Ti", "Ti", "Ti", "Ti", "Ti", "Ti", "Ti", "Ti", "Ti", "Ti", "Ti", "Ti", "Ti", "Ti", "Ti", "Ti", "Ti", "Ti", "Ti", "Ti", "Ti", "Ti", "Ti", "Ti", "Ti", "Ti", "Ti", "Ti", "Ti", "Ti", "Ti", "Ti", "Ti", "Ti", "Ti", "Ti", "Ti", "Ti", "Ti", "Ti", "Ti", "Ti", "Ti", "Ti", "Ti", "Ti", "Ti", "Ti", "Ti", "Ti", "Ti", "Ti", "Ti", "Ti", "Ti", "Ti", "Ti", "Ti", "Ti", "Ti", "Ti", "Ti", "Ti", "Ti", "Ti", "Ti", "Ti", "Ti", "Ti", "Ti", "Ti", "Ti", "Ti", "Ti", "Ti", "Ti", "Ti", "Ti", "Ga", "Ti"], "cell": [[7.33775, 2.541871, 0.0], [1.46755, 7.625613, 0.0], [-0.807153, 4.109358, 27.962689]], "positions": [[0.027521, 4.51662, 22.186282], [5.857555, 6.223755, 24.507043], [1.481638, 7.128913, 22.212985], [0.002658, 6.189656, 24.470804], [2.870717, 9.536645, 22.200596], [1.406227, 8.75436, 24.505313], [2.809971, 4.525005, 22.228037], [2.907726, 11.258716, 24.513059], [4.393723, 6.984828, 22.215328], [2.897093, 6.208973, 24.492102], [5.834293, 9.597689, 22.288762], [4.341094, 8.725124, 24.474328], [7.255189, 12.201143, 22.193868], [5.833167, 11.328794, 24.471848], [-0.018135, 4.506091, 26.834047], [8.119683, 9.715057, 1.184667], [1.443896, 7.054302, 26.849079], [0.801518, 2.084046, 1.170569], [2.906425, 9.580654, 26.846646], [2.273457, 4.627398, 1.201542], [4.375587, 12.130755, 26.84799], [3.72575, 7.169758, 1.184694], [4.381676, 7.042526, 26.839028], [3.732871, 2.088276, 1.186053], [5.84778, 9.587309, 26.810396], [5.208326, 4.627659, 1.174301], [7.316451, 12.135339, 26.846147], [6.661317, 7.157549, 1.164962], [2.248622, 7.987599, 3.513501], [8.069825, 9.673049, 5.813516], [2.287879, 2.885701, 3.548822], [0.858476, 2.032141, 5.815255], [3.802596, 5.500367, 3.544165], [2.318164, 4.623289, 5.712219], [5.206691, 8.039147, 3.529851], [3.72232, 7.253566, 5.793288], [5.189109, 2.949476, 3.534513], [5.302995, 9.693919, 5.882867], [6.709104, 5.447933, 3.488568], [5.287767, 4.680677, 5.86112], [8.130662, 8.023468, 3.526606], [6.669462, 7.096263, 5.752509], [1.166343, 5.924474, 19.776852], [6.839244, 8.261899, 17.503727], [3.952143, 4.944111, 19.787403], [2.238309, 4.657511, 17.47908], [0.836961, 8.876504, 19.75701], [6.427339, 11.235396, 17.507871], [3.417035, 7.834995, 19.788473], [1.774227, 7.546715, 17.472608], [6.141846, 6.662375, 19.764117], [4.507322, 6.502035, 17.472431], [3.029124, 10.802296, 19.77622], [-0.087167, 2.848368, 17.494454], [5.777443, 9.628285, 19.68389], [4.059051, 9.386608, 17.507786], [1.147837, 5.997933, 15.141852], [6.770459, 8.340299, 12.828637], [3.877591, 4.901922, 15.138901], [2.145287, 4.708379, 12.853221], [8.063621, 11.458957, 15.130948], [6.368132, 11.159389, 12.833187], [3.468354, 7.819619, 15.147056], [1.817949, 7.595739, 12.872286], [6.19938, 6.726207, 15.13696], [4.502367, 6.427538, 12.862911], [1.572304, 3.081538, 15.128165], [-0.110006, 2.863261, 12.831801], [5.765915, 9.629893, 15.14037], [4.11843, 9.39558, 12.835169], [1.088734, 6.103212, 10.497546], [6.698376, 8.36812, 8.204084], [3.836273, 4.870911, 10.500191], [2.110617, 4.730953, 8.298241], [8.082772, 11.448273, 10.514654], [4.878853, 3.462169, 8.278267], [3.496785, 7.780785, 10.525779], [1.846897, 7.675687, 8.223471], [6.150057, 6.76839, 10.515955], [4.53802, 6.376178, 8.212878], [1.562027, 3.121045, 10.496879], [7.118101, 5.419524, 8.19747], [5.738212, 9.628521, 10.539837], [4.031485, 9.399469, 8.279004]]}}, {"cell": "Σ7(0001) twist boundary with one Ga", "site": "in place of one Ti, 0.0 Å from site 7, with like sites only 2.86 Å apart, 12 neighbours at 2.83–2.92 Å and the next at 4.14", "energy_from_the_grain_eV": -0.031, "k_mesh": [5, 5, 1], "energy_eV": -211651.3938616052, "stress_GPa": [[0.7367, 0.0028, 0.0464], [0.0028, 0.7597, 0.0105], [0.0464, 0.0105, 0.1371]], "total_site_moment_bohr_magnetons": 0.0, "start_made_by": "relaxation in the learned potential PET-MAD", "start_angstrom": {"symbols": ["Ti", "Ti", "Ti", "Ti", "Ti", "Ti", "Ti", "Ti", "Ti", "Ti", "Ti", "Ti", "Ti", "Ti", "Ti", "Ti", "Ti", "Ti", "Ti", "Ga", "Ti", "Ti", "Ti", "Ti", "Ti", "Ti", "Ti", "Ti", "Ti", "Ti", "Ti", "Ti", "Ti", "Ti", "Ti", "Ti", "Ti", "Ti", "Ti", "Ti", "Ti", "Ti", "Ti", "Ti", "Ti", "Ti", "Ti", "Ti", "Ti", "Ti", "Ti", "Ti", "Ti", "Ti", "Ti", "Ti", "Ti", "Ti", "Ti", "Ti", "Ti", "Ti", "Ti", "Ti", "Ti", "Ti", "Ti", "Ti", "Ti", "Ti", "Ti", "Ti", "Ti", "Ti", "Ti", "Ti", "Ti", "Ti", "Ti", "Ti", "Ti", "Ti", "Ti", "Ti"], "cell": [[7.33775, 2.541871, 0.0], [1.46755, 7.625613, 0.0], [-0.807153, 4.109358, 27.962689]], "positions": [[0.007208, 4.537148, 22.213407], [5.836993, 6.233809, 24.517183], [1.447867, 7.139185, 22.237624], [-0.033092, 6.222898, 24.482405], [2.832849, 9.544394, 22.205708], [1.378205, 8.774729, 24.564323], [2.78405, 4.533732, 22.22393], [2.890145, 11.269149, 24.523003], [4.3771, 6.979868, 22.223364], [2.854437, 6.212851, 24.515422], [5.796242, 9.611396, 22.305226], [4.290168, 8.731918, 24.479201], [7.234048, 12.208574, 22.211682], [5.799693, 11.359637, 24.490652], [-0.040637, 4.567733, 26.825457], [8.1226, 9.745627, 1.175307], [1.419032, 7.105674, 26.874751], [0.717109, 2.147721, 1.161657], [2.834979, 9.599395, 26.869952], [2.218684, 4.662553, 1.203765], [4.339568, 12.150581, 26.869117], [3.633997, 7.232588, 1.173285], [4.372512, 7.036947, 26.826738], [3.731778, 2.14132, 1.165336], [5.767486, 9.600017, 26.804344], [5.138968, 4.623202, 1.161381], [7.29479, 12.131253, 26.872136], [6.617804, 7.135006, 1.162343], [2.207712, 8.06929, 3.501413], [8.029262, 9.729107, 5.802576], [2.226614, 2.951144, 3.497504], [0.796621, 2.067692, 5.797408], [3.685065, 5.517208, 3.4992], [2.21677, 4.655804, 5.666492], [5.15385, 8.045175, 3.482474], [3.660086, 7.262853, 5.771572], [5.174897, 2.960571, 3.501755], [5.226493, 9.730184, 5.765016], [6.602904, 5.484111, 3.501447], [5.172501, 4.714224, 5.799951], [8.07025, 8.041697, 3.502435], [6.574296, 7.138141, 5.773703], [1.211835, 5.907708, 19.800614], [6.880538, 8.241146, 17.523695], [3.989971, 4.927565, 19.797661], [2.274923, 4.644276, 17.484118], [0.869298, 8.857505, 19.78861], [6.457766, 11.2187, 17.520815], [3.444224, 7.826548, 19.791555], [1.806909, 7.525884, 17.485879], [6.173709, 6.641635, 19.779313], [4.538699, 6.487824, 17.485393], [3.077617, 10.777299, 19.773956], [-0.05823, 2.826296, 17.498601], [5.818228, 9.605209, 19.698309], [4.095679, 9.366008, 17.520071], [1.199163, 5.96716, 15.146821], [6.846271, 8.288791, 12.861406], [3.919862, 4.893246, 15.146869], [2.237009, 4.647577, 12.825161], [8.115018, 11.424935, 15.149933], [6.428116, 11.176483, 12.861911], [3.494383, 7.799255, 15.158167], [1.821368, 7.552015, 12.850276], [6.223387, 6.703416, 15.15801], [4.550698, 6.456295, 12.847687], [1.61792, 3.080851, 15.143977], [-0.067246, 2.830899, 12.85745], [5.81006, 9.607851, 15.180968], [4.125772, 9.363926, 12.860075], [1.168947, 6.00909, 10.484692], [6.843647, 8.346011, 8.218463], [3.948684, 4.888707, 10.481661], [2.233652, 4.644652, 8.297248], [8.10173, 11.426284, 10.508441], [4.979622, 3.468437, 8.226353], [3.507177, 7.770597, 10.523067], [1.877013, 7.605643, 8.237636], [6.237592, 6.729425, 10.522844], [4.601757, 6.431911, 8.211238], [1.587872, 3.038032, 10.482019], [7.178045, 5.396606, 8.230481], [5.77087, 9.611228, 10.521763], [4.061412, 9.325557, 8.210108]]}, "relaxed_by_dft_angstrom": {"symbols": ["Ti", "Ti", "Ti", "Ti", "Ti", "Ti", "Ti", "Ti", "Ti", "Ti", "Ti", "Ti", "Ti", "Ti", "Ti", "Ti", "Ti", "Ti", "Ti", "Ga", "Ti", "Ti", "Ti", "Ti", "Ti", "Ti", "Ti", "Ti", "Ti", "Ti", "Ti", "Ti", "Ti", "Ti", "Ti", "Ti", "Ti", "Ti", "Ti", "Ti", "Ti", "Ti", "Ti", "Ti", "Ti", "Ti", "Ti", "Ti", "Ti", "Ti", "Ti", "Ti", "Ti", "Ti", "Ti", "Ti", "Ti", "Ti", "Ti", "Ti", "Ti", "Ti", "Ti", "Ti", "Ti", "Ti", "Ti", "Ti", "Ti", "Ti", "Ti", "Ti", "Ti", "Ti", "Ti", "Ti", "Ti", "Ti", "Ti", "Ti", "Ti", "Ti", "Ti", "Ti"], "cell": [[7.33775, 2.541871, 0.0], [1.46755, 7.625613, 0.0], [-0.807153, 4.109358, 27.962689]], "positions": [[0.009237, 4.534444, 22.209484], [5.841647, 6.231629, 24.515402], [1.445901, 7.137351, 22.234305], [-0.02667, 6.221071, 24.480788], [2.83652, 9.54636, 22.207888], [1.374772, 8.771058, 24.546938], [2.782001, 4.535192, 22.210128], [2.8984, 11.261845, 24.517548], [4.371393, 6.983246, 22.23157], [2.844977, 6.214486, 24.503053], [5.796997, 9.611108, 22.306887], [4.293975, 8.735261, 24.480284], [7.235022, 12.206393, 22.208903], [5.808365, 11.371533, 24.483097], [-0.035973, 4.571973, 26.811623], [8.135469, 9.726553, 1.178708], [1.40647, 7.117021, 26.871862], [0.727164, 2.16174, 1.167078], [2.833593, 9.580811, 26.867782], [2.215001, 4.655378, 1.205436], [4.341882, 12.150376, 26.848293], [3.640727, 7.201119, 1.169455], [4.375858, 7.033619, 26.814159], [3.706851, 2.147139, 1.160385], [5.765324, 9.599977, 26.78995], [5.119679, 4.617465, 1.165051], [7.315023, 12.13611, 26.868268], [6.635708, 7.154523, 1.157279], [2.216705, 8.084182, 3.517725], [8.033431, 9.727429, 5.805455], [2.223036, 2.974608, 3.505119], [0.791631, 2.07266, 5.800138], [3.66574, 5.500372, 3.502562], [2.217273, 4.657106, 5.701565], [5.153964, 8.043669, 3.484346], [3.670832, 7.260413, 5.766585], [5.187179, 2.941767, 3.516737], [5.215677, 9.723091, 5.760343], [6.58234, 5.482015, 3.514787], [5.167382, 4.712076, 5.799964], [8.09635, 8.028896, 3.504442], [6.573409, 7.151086, 5.765419], [1.2043, 5.909993, 19.802762], [6.879118, 8.244296, 17.522468], [3.983923, 4.928057, 19.789602], [2.273144, 4.645326, 17.483648], [0.8613, 8.860958, 19.782067], [6.458194, 11.216749, 17.519414], [3.444411, 7.825919, 19.796545], [1.807955, 7.526026, 17.489929], [6.16864, 6.645943, 19.778083], [4.540078, 6.489528, 17.484918], [3.066933, 10.782037, 19.77631], [-0.059678, 2.828286, 17.502517], [5.811487, 9.611296, 19.702441], [4.095551, 9.368293, 17.521846], [1.198374, 5.968326, 15.150043], [6.846869, 8.288128, 12.859537], [3.920572, 4.891896, 15.147271], [2.237671, 4.648354, 12.831099], [8.11425, 11.422616, 15.151792], [6.429313, 11.174387, 12.863157], [3.493499, 7.798012, 15.16006], [1.825809, 7.554018, 12.85135], [6.223349, 6.7033, 15.158083], [4.551795, 6.458477, 12.846781], [1.61692, 3.079008, 15.146149], [-0.069553, 2.833005, 12.859514], [5.808154, 9.60602, 15.181775], [4.127906, 9.36369, 12.858838], [1.169286, 6.00937, 10.490888], [6.845159, 8.343912, 8.211956], [3.950292, 4.888645, 10.489649], [2.234959, 4.645443, 8.31158], [8.102074, 11.426487, 10.508944], [4.979556, 3.480657, 8.232268], [3.506546, 7.769497, 10.517698], [1.868789, 7.603667, 8.239254], [6.238776, 6.728182, 10.517488], [4.599372, 6.431871, 8.20873], [1.589702, 3.037116, 10.489694], [7.189524, 5.391899, 8.23774], [5.773307, 9.612554, 10.517277], [4.064981, 9.329198, 8.207005]]}}], "run_times": ["r²SCAN lattice constants in the DFT code (2 atoms): 86 s on 16 vCPUs (Intel Xeon).", "r²SCAN equation of state in the DFT code (2 atoms): 23 s on 16 vCPUs (Intel Xeon).", "vibrations with the learned potential PET-MAD (96 atoms): 45 s on 16 vCPUs (AMD EPYC).", "search for sites, and vibrations, with the learned potential PET-MAD, 4 runs (84 to 112 atoms): 77 to 427 s each on 16 vCPUs (AMD EPYC, Intel Xeon).", "r²SCAN relaxation, 14 runs (84 to 112 atoms): 31 to 826 s each on 16 vCPUs (AMD EPYC, Intel Xeon).", "search for the boundary's structure with the learned potential PET-MAD, 3 runs (84 to 112 atoms): 113 to 236 s each on 16 vCPUs (AMD EPYC, Intel Xeon)."]}